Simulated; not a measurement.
{"material": "Zr in Pd at 850 K", "family": "solutes at the grain boundaries of liners, plugs and other chip metals", "design": {"metal": "Pd", "solute": "Zr", "kelvin": 850}, "subject": "A solute's segregation to high-angle grain boundaries of a metal", "method": "The DFT code: r²SCAN with PAW at 420 eV and Gaussian smearing of 0.2 eV, extrapolated to none, with spin where the host is Co, and a starting spin on solutes that may keep one. One solute lies in a crystal of 96 to 128 atoms, or at one of three high-angle boundaries in a periodic bicrystal of 80 to 112. The learned potential PET-OMat (or PET-MAD, for Ti, and for O and F in Co, Mo and W) picks up to four sites at each, and DFT relaxes them. The boundaries' widths, the harmonic vibrations and the thermal expansion come from such a potential. White and Coghlan's isotherm combines the sites. Each energy is corrected, from DFT's stress, for the strain that the cell would release if the grain could swell or the boundary widen. The boundary's stiffness is the potential's.", "check_against_measurements": {"summary": "No usable free energy of one solute was found measured in any of these metals, so the checks are on others. On fourteen pairs in Cu, Ni, Al, Pt and Nb, the change between two solutes was 0.28 eV off, against 0.46 for predicting no change, and on ten in Fe it was 0.55 against 0.35, mostly since P and S were 1.1 and 0.7 eV too strong, with nearly every large change in the right direction. The measured values were about 0.6 of ours, so the error grows with the strength. Four pairs in hcp metals were checked, which is too few for a verdict. Ca and Y in Mg (−0.37 and −0.25 eV) were near the −0.32 and −0.27 that we derived from single boundaries' profiles (Mouhib 2024, whose own value from the peak is about −0.16, and Robson 2016). Co and Cr in Zr were too strong by 1.2 and 0.5 eV, against tracer diffusion's −0.07 and 0 (Corvalán Moya 2007), and the cause is unchecked. In an as-grown Ru film, which needn't be at equilibrium, one impurity that segregates in our calculation wasn't enriched at the boundaries (Wang and co-workers). Nothing checks the deepest site or the added volume, and the clean boundaries' energies, which the reports print, failed a check against hot metals, by threefold in W and Mo.", "properties": {"free energy of segregation to the boundaries": {"bar": "unchecked", "least_change_taken_as_resolved": "0.7 eV"}}, "failed": {"a clean boundary's energy": "an error in a change of 0.60 in the logarithm, against a bar of 0.30 and 0.50 for predicting no change"}}, "limits": "Three ordered boundaries stand for a polycrystal's. The sites fill independently, so solutes neither attract nor repel one another, beyond their own images 5 to 10 Å away. Whether the solute would dissolve or precipitate isn't tested. A site is set aside if the boundary rebuilds around it and stays so without the solute. In the small cell one grain can slide about 1 Å towards a solute. Such sites are kept, and their number is rough. A solute with no preference comes out near −0.05 eV, since the sites that are counted can make several monolayers. The boundaries in Ti, hcp Co and Au include twins or other boundaries of low energy, since some that are more general rebuild in the potential. r²SCAN in the DFT code gives hcp Co a fault of −75 mJ/m², against a measured 27 (Korner 1983), and magnetises Pd, which is held nonmagnetic here. The causes are unchecked. A solute with spin starts from one state in each cell, and no lower one is sought. In test cells of non-magnetic metals, of which only Cu's had a grain boundary, other starts lowered none by more than 0.13 eV, except Co in Au (0.7 eV). At the twist boundaries of Ti and hcp Co, the k-mesh lacks some of the cell's symmetry along its long axis, which the DFT code may warn of. The effect wasn't measured.", "values": [{"property": "volume that one dissolved atom adds", "value": 4.656, "unit": "Å³"}, {"property": "free energy of segregation to the boundaries", "value": 0.013, "unit": "eV"}, {"property": "segregation energy at the deepest site that was calculated", "value": -0.198, "unit": "eV"}], "free_energy_of_segregation_eV_by_kelvin": {"400": -0.036, "500": -0.023, "600": -0.012, "700": -0.001, "800": 0.008, "900": 0.017}, "report": "Pd is fcc here, with a = 3.908 Å and a bulk modulus of 184 GPa.\nIn the grain, Zr (in place of one Pd, 12 neighbours at 2.76 Å and the next at 3.91) changes the volume by +4.66 Å³, or +31% of one Pd atom's. The learned potential PET-OMat relaxed that cell, and r²SCAN's forces on it were too small to ask for a further step.\nThe energy to move one Zr from the grain to each site, without vibrations, so that a negative one attracts it. The learned potential PET-OMat picked and first relaxed these sites, and r²SCAN in the DFT code relaxed them further wherever its forces asked for that. A site's number names a place in that clean boundary, and is the same for every solute in this metal. Its count can take in other sites that are nearly alike.\n  Σ5(210) tilt, clean 0.96 J/m² at 0 K:\n    -0.11 eV, counted as 11.7 sites/nm² (in place of one Pd, 0.1 Å from site 5, 11 neighbours at 2.68–2.93 Å and the next at 3.49)\n    -0.01 eV, counted as 11.7 sites/nm² (in place of one Pd, 0.0 Å from site 6, 12 neighbours at 2.69–2.87 Å and the next at 3.75)\n    -0.00 eV, counted as 11.7 sites/nm² (in place of one Pd, 0.1 Å from site 6, 12 neighbours at 2.69–2.88 Å and the next at 3.75)\n  Σ9(221) tilt, clean 0.80 J/m² at 0 K:\n    -0.20 eV, counted as 4.4 sites/nm² (in place of one Pd, 0.1 Å from site 8, with like sites only 2.76 Å apart, 12 neighbours at 2.72–2.83 Å and the next at 3.85)\n    -0.08 eV, counted as 8.7 sites/nm² (in place of one Pd, 0.2 Å from site 3, with like sites only 2.76 Å apart, 11 neighbours at 2.57–3.07 Å and the next at 3.68)\n    -0.04 eV, counted as 4.4 sites/nm² (in place of one Pd, 0.0 Å from site 9, with like sites only 2.75 Å apart, 12 neighbours at 2.75–2.84 Å and the next at 3.82)\n  Σ5(100) twist, clean 0.73 J/m² at 0 K:\n    -0.09 eV, counted as 21.0 sites/nm² (in place of one Pd, 0.1 Å from site 3, with like sites only 2.72 Å apart, 12 neighbours at 2.71–2.85 Å and the next at 3.84)\n    +0.02 eV, counted as 21.0 sites/nm² (in place of one Pd, 0.1 Å from site 1, with like sites only 2.55 Å apart, 10 neighbours at 2.52–2.84 Å and the next at 3.41)\n    +0.13 eV, counted as 5.2 sites/nm² (in place of one Pd, 0.1 Å from site 4, 12 neighbours at 2.75–2.79 Å and the next at 3.87)\nTo the three boundaries together, at 850 K and a quarter of a monolayer, the free energy of segregation is +0.01 eV. It would be -0.13 without the vibrations and thermal expansion, which are the learned potential's, on the structures that it relaxed.", "cells": [{"cell": "clean grain", "k_mesh": [6, 6, 6], "energy_eV": -754458.8097940629, "stress_GPa": [[-0.1881, 0.0, 0.0], [0.0, -0.1881, -0.0], [0.0, -0.0, -0.1881]], "total_site_moment_bohr_magnetons": 0.0, "start_made_by": "the ideal lattice", "start_angstrom": {"symbols": ["Pd", "Pd", "Pd", "Pd", "Pd", "Pd", "Pd", "Pd", "Pd", "Pd", "Pd", "Pd", "Pd", "Pd", "Pd", "Pd", "Pd", "Pd", "Pd", "Pd", "Pd", "Pd", "Pd", "Pd", "Pd", "Pd", "Pd", "Pd", "Pd", "Pd", "Pd", "Pd", "Pd", "Pd", "Pd", "Pd", "Pd", "Pd", "Pd", "Pd", "Pd", "Pd", "Pd", "Pd", "Pd", "Pd", "Pd", "Pd", "Pd", "Pd", "Pd", "Pd", "Pd", "Pd", "Pd", "Pd", "Pd", "Pd", "Pd", "Pd", "Pd", "Pd", "Pd", "Pd", "Pd", "Pd", "Pd", "Pd", "Pd", "Pd", "Pd", "Pd", "Pd", "Pd", "Pd", "Pd", "Pd", "Pd", "Pd", "Pd", "Pd", "Pd", "Pd", "Pd", "Pd", "Pd", "Pd", "Pd", "Pd", "Pd", "Pd", "Pd", "Pd", "Pd", "Pd", "Pd", "Pd", "Pd", "Pd", "Pd", "Pd", "Pd", "Pd", "Pd", "Pd", "Pd", "Pd", "Pd"], "cell": [[11.7243, 0.0, 0.0], [0.0, 11.7243, 0.0], [0.0, 0.0, 11.7243]], "positions": [[0.0, 0.0, 0.0], [0.0, 1.95405, 1.95405], [1.95405, 0.0, 1.95405], [1.95405, 1.95405, 0.0], [0.0, 0.0, 3.9081], [0.0, 1.95405, 5.86215], [1.95405, 0.0, 5.86215], [1.95405, 1.95405, 3.9081], [0.0, 0.0, 7.8162], [0.0, 1.95405, 9.77025], [1.95405, 0.0, 9.77025], [1.95405, 1.95405, 7.8162], [0.0, 3.9081, 0.0], [0.0, 5.86215, 1.95405], [1.95405, 3.9081, 1.95405], [1.95405, 5.86215, 0.0], [0.0, 3.9081, 3.9081], [0.0, 5.86215, 5.86215], [1.95405, 3.9081, 5.86215], [1.95405, 5.86215, 3.9081], [0.0, 3.9081, 7.8162], [0.0, 5.86215, 9.77025], [1.95405, 3.9081, 9.77025], [1.95405, 5.86215, 7.8162], [0.0, 7.8162, 0.0], [0.0, 9.77025, 1.95405], [1.95405, 7.8162, 1.95405], [1.95405, 9.77025, 0.0], [0.0, 7.8162, 3.9081], [0.0, 9.77025, 5.86215], [1.95405, 7.8162, 5.86215], [1.95405, 9.77025, 3.9081], [0.0, 7.8162, 7.8162], [0.0, 9.77025, 9.77025], [1.95405, 7.8162, 9.77025], [1.95405, 9.77025, 7.8162], [3.9081, 0.0, 0.0], [3.9081, 1.95405, 1.95405], [5.86215, 0.0, 1.95405], [5.86215, 1.95405, 0.0], [3.9081, 0.0, 3.9081], [3.9081, 1.95405, 5.86215], [5.86215, 0.0, 5.86215], [5.86215, 1.95405, 3.9081], [3.9081, 0.0, 7.8162], [3.9081, 1.95405, 9.77025], [5.86215, 0.0, 9.77025], [5.86215, 1.95405, 7.8162], [3.9081, 3.9081, 0.0], [3.9081, 5.86215, 1.95405], [5.86215, 3.9081, 1.95405], [5.86215, 5.86215, 0.0], [3.9081, 3.9081, 3.9081], [3.9081, 5.86215, 5.86215], [5.86215, 3.9081, 5.86215], [5.86215, 5.86215, 3.9081], [3.9081, 3.9081, 7.8162], [3.9081, 5.86215, 9.77025], [5.86215, 3.9081, 9.77025], [5.86215, 5.86215, 7.8162], [3.9081, 7.8162, 0.0], [3.9081, 9.77025, 1.95405], [5.86215, 7.8162, 1.95405], [5.86215, 9.77025, 0.0], [3.9081, 7.8162, 3.9081], [3.9081, 9.77025, 5.86215], [5.86215, 7.8162, 5.86215], [5.86215, 9.77025, 3.9081], [3.9081, 7.8162, 7.8162], [3.9081, 9.77025, 9.77025], [5.86215, 7.8162, 9.77025], [5.86215, 9.77025, 7.8162], [7.8162, 0.0, 0.0], [7.8162, 1.95405, 1.95405], [9.77025, 0.0, 1.95405], [9.77025, 1.95405, 0.0], [7.8162, 0.0, 3.9081], [7.8162, 1.95405, 5.86215], [9.77025, 0.0, 5.86215], [9.77025, 1.95405, 3.9081], [7.8162, 0.0, 7.8162], [7.8162, 1.95405, 9.77025], [9.77025, 0.0, 9.77025], [9.77025, 1.95405, 7.8162], [7.8162, 3.9081, 0.0], [7.8162, 5.86215, 1.95405], [9.77025, 3.9081, 1.95405], [9.77025, 5.86215, 0.0], [7.8162, 3.9081, 3.9081], [7.8162, 5.86215, 5.86215], [9.77025, 3.9081, 5.86215], [9.77025, 5.86215, 3.9081], [7.8162, 3.9081, 7.8162], [7.8162, 5.86215, 9.77025], [9.77025, 3.9081, 9.77025], [9.77025, 5.86215, 7.8162], [7.8162, 7.8162, 0.0], [7.8162, 9.77025, 1.95405], [9.77025, 7.8162, 1.95405], [9.77025, 9.77025, 0.0], [7.8162, 7.8162, 3.9081], [7.8162, 9.77025, 5.86215], [9.77025, 7.8162, 5.86215], [9.77025, 9.77025, 3.9081], [7.8162, 7.8162, 7.8162], [7.8162, 9.77025, 9.77025], [9.77025, 7.8162, 9.77025], [9.77025, 9.77025, 7.8162]]}, "relaxed_by_dft_angstrom": {"symbols": ["Pd", "Pd", "Pd", "Pd", "Pd", "Pd", "Pd", "Pd", "Pd", "Pd", "Pd", "Pd", "Pd", "Pd", "Pd", "Pd", "Pd", "Pd", "Pd", "Pd", "Pd", "Pd", "Pd", "Pd", "Pd", "Pd", "Pd", "Pd", "Pd", "Pd", "Pd", "Pd", "Pd", "Pd", "Pd", "Pd", "Pd", "Pd", "Pd", "Pd", "Pd", "Pd", "Pd", "Pd", "Pd", "Pd", "Pd", "Pd", "Pd", "Pd", "Pd", "Pd", "Pd", "Pd", "Pd", "Pd", "Pd", "Pd", "Pd", "Pd", "Pd", "Pd", "Pd", "Pd", "Pd", "Pd", "Pd", "Pd", "Pd", "Pd", "Pd", "Pd", "Pd", "Pd", "Pd", "Pd", "Pd", "Pd", "Pd", "Pd", "Pd", "Pd", "Pd", "Pd", "Pd", "Pd", "Pd", "Pd", "Pd", "Pd", "Pd", "Pd", "Pd", "Pd", "Pd", "Pd", "Pd", "Pd", "Pd", "Pd", "Pd", "Pd", "Pd", "Pd", "Pd", "Pd", "Pd", "Pd"], "cell": [[11.7243, 0.0, 0.0], [0.0, 11.7243, 0.0], [0.0, 0.0, 11.7243]], "positions": [[0.0, 0.0, 0.0], [0.0, 1.95405, 1.95405], [1.95405, 0.0, 1.95405], [1.95405, 1.95405, 0.0], [0.0, 0.0, 3.9081], [0.0, 1.95405, 5.86215], [1.95405, 0.0, 5.86215], [1.95405, 1.95405, 3.9081], [0.0, 0.0, 7.8162], [0.0, 1.95405, 9.77025], [1.95405, 0.0, 9.77025], [1.95405, 1.95405, 7.8162], [0.0, 3.9081, 0.0], [0.0, 5.86215, 1.95405], [1.95405, 3.9081, 1.95405], [1.95405, 5.86215, 0.0], [0.0, 3.9081, 3.9081], [0.0, 5.86215, 5.86215], [1.95405, 3.9081, 5.86215], [1.95405, 5.86215, 3.9081], [0.0, 3.9081, 7.8162], [0.0, 5.86215, 9.77025], [1.95405, 3.9081, 9.77025], [1.95405, 5.86215, 7.8162], [0.0, 7.8162, 0.0], [0.0, 9.77025, 1.95405], [1.95405, 7.8162, 1.95405], [1.95405, 9.77025, 0.0], [0.0, 7.8162, 3.9081], [0.0, 9.77025, 5.86215], [1.95405, 7.8162, 5.86215], [1.95405, 9.77025, 3.9081], [0.0, 7.8162, 7.8162], [0.0, 9.77025, 9.77025], [1.95405, 7.8162, 9.77025], [1.95405, 9.77025, 7.8162], [3.9081, 0.0, 0.0], [3.9081, 1.95405, 1.95405], [5.86215, 0.0, 1.95405], [5.86215, 1.95405, 0.0], [3.9081, 0.0, 3.9081], [3.9081, 1.95405, 5.86215], [5.86215, 0.0, 5.86215], [5.86215, 1.95405, 3.9081], [3.9081, 0.0, 7.8162], [3.9081, 1.95405, 9.77025], [5.86215, 0.0, 9.77025], [5.86215, 1.95405, 7.8162], [3.9081, 3.9081, 0.0], [3.9081, 5.86215, 1.95405], [5.86215, 3.9081, 1.95405], [5.86215, 5.86215, 0.0], [3.9081, 3.9081, 3.9081], [3.9081, 5.86215, 5.86215], [5.86215, 3.9081, 5.86215], [5.86215, 5.86215, 3.9081], [3.9081, 3.9081, 7.8162], [3.9081, 5.86215, 9.77025], [5.86215, 3.9081, 9.77025], [5.86215, 5.86215, 7.8162], [3.9081, 7.8162, 0.0], [3.9081, 9.77025, 1.95405], [5.86215, 7.8162, 1.95405], [5.86215, 9.77025, 0.0], [3.9081, 7.8162, 3.9081], [3.9081, 9.77025, 5.86215], [5.86215, 7.8162, 5.86215], [5.86215, 9.77025, 3.9081], [3.9081, 7.8162, 7.8162], [3.9081, 9.77025, 9.77025], [5.86215, 7.8162, 9.77025], [5.86215, 9.77025, 7.8162], [7.8162, 0.0, 0.0], [7.8162, 1.95405, 1.95405], [9.77025, 0.0, 1.95405], [9.77025, 1.95405, 0.0], [7.8162, 0.0, 3.9081], [7.8162, 1.95405, 5.86215], [9.77025, 0.0, 5.86215], [9.77025, 1.95405, 3.9081], [7.8162, 0.0, 7.8162], [7.8162, 1.95405, 9.77025], [9.77025, 0.0, 9.77025], [9.77025, 1.95405, 7.8162], [7.8162, 3.9081, 0.0], [7.8162, 5.86215, 1.95405], [9.77025, 3.9081, 1.95405], [9.77025, 5.86215, 0.0], [7.8162, 3.9081, 3.9081], [7.8162, 5.86215, 5.86215], [9.77025, 3.9081, 5.86215], [9.77025, 5.86215, 3.9081], [7.8162, 3.9081, 7.8162], [7.8162, 5.86215, 9.77025], [9.77025, 3.9081, 9.77025], [9.77025, 5.86215, 7.8162], [7.8162, 7.8162, 0.0], [7.8162, 9.77025, 1.95405], [9.77025, 7.8162, 1.95405], [9.77025, 9.77025, 0.0], [7.8162, 7.8162, 3.9081], [7.8162, 9.77025, 5.86215], [9.77025, 7.8162, 5.86215], [9.77025, 9.77025, 3.9081], [7.8162, 7.8162, 7.8162], [7.8162, 9.77025, 9.77025], [9.77025, 7.8162, 9.77025], [9.77025, 9.77025, 7.8162]]}}, {"cell": "grain with one Zr", "site": "in place of one Pd, 12 neighbours at 2.76 Å and the next at 3.91", "energy_from_the_grain_eV": 0.0, "k_mesh": [6, 6, 6], "energy_eV": -751672.1306691988, "stress_GPa": [[-0.7211, -0.0, -0.0], [-0.0, -0.7211, -0.0], [-0.0, -0.0, -0.7211]], "total_site_moment_bohr_magnetons": 0.0, "start_made_by": "relaxation in the learned potential PET-OMat", "start_angstrom": {"symbols": ["Zr", "Pd", "Pd", "Pd", "Pd", "Pd", "Pd", "Pd", "Pd", "Pd", "Pd", "Pd", "Pd", "Pd", "Pd", "Pd", "Pd", "Pd", "Pd", "Pd", "Pd", "Pd", "Pd", "Pd", "Pd", "Pd", "Pd", "Pd", "Pd", "Pd", "Pd", "Pd", "Pd", "Pd", "Pd", "Pd", "Pd", "Pd", "Pd", "Pd", "Pd", "Pd", "Pd", "Pd", "Pd", "Pd", "Pd", "Pd", "Pd", "Pd", "Pd", "Pd", "Pd", "Pd", "Pd", "Pd", "Pd", "Pd", "Pd", "Pd", "Pd", "Pd", "Pd", "Pd", "Pd", "Pd", "Pd", "Pd", "Pd", "Pd", "Pd", "Pd", "Pd", "Pd", "Pd", "Pd", "Pd", "Pd", "Pd", "Pd", "Pd", "Pd", "Pd", "Pd", "Pd", "Pd", "Pd", "Pd", "Pd", "Pd", "Pd", "Pd", "Pd", "Pd", "Pd", "Pd", "Pd", "Pd", "Pd", "Pd", "Pd", "Pd", "Pd", "Pd", "Pd", "Pd", "Pd", "Pd"], "cell": [[11.7243, 0.0, 0.0], [0.0, 11.7243, 0.0], [0.0, 0.0, 11.7243]], "positions": [[0.001141, 0.002503, 0.005775], [0.001141, 1.957065, 1.960337], [1.955703, 0.002503, 1.960337], [1.955703, 1.957065, 0.005775], [0.001141, 0.002503, 3.91163], [0.001141, 1.957842, 5.867925], [1.95648, 0.002503, 5.867925], [1.956027, 1.957389, 3.916557], [0.001141, 0.002503, 7.82422], [0.001141, 1.957065, 9.775513], [1.955703, 0.002503, 9.775513], [1.956027, 1.957389, 7.819294], [0.001141, 3.908358, 0.005775], [0.001141, 5.864653, 1.961114], [1.956027, 3.913284, 1.960661], [1.95648, 5.864653, 0.005775], [0.001141, 3.921834, 3.925106], [0.001141, 5.864653, 5.867925], [1.957936, 3.911979, 5.867925], [1.957936, 5.864653, 3.915251], [0.001141, 3.921834, 7.810744], [0.001141, 5.864653, 9.774736], [1.956027, 3.913284, 9.77519], [1.957936, 5.864653, 7.820599], [0.001141, 7.820948, 0.005775], [0.001141, 9.772241, 1.960337], [1.956027, 7.816022, 1.960661], [1.955703, 9.772241, 0.005775], [0.001141, 7.807472, 3.925106], [0.001141, 9.771464, 5.867925], [1.957936, 7.817327, 5.867925], [1.956027, 9.771918, 3.916557], [0.001141, 7.807472, 7.810744], [0.001141, 9.772241, 9.775513], [1.956027, 7.816022, 9.77519], [1.956027, 9.771918, 7.819294], [3.906997, 0.002503, 0.005775], [3.911923, 1.957389, 1.960661], [5.863291, 0.002503, 1.961114], [5.863291, 1.957842, 0.005775], [3.920472, 0.002503, 3.925106], [3.910618, 1.959298, 5.867925], [5.863291, 0.002503, 5.867925], [5.863291, 1.959298, 3.915251], [3.920472, 0.002503, 7.810744], [3.911923, 1.957389, 9.77519], [5.863291, 0.002503, 9.774736], [5.863291, 1.959298, 7.820599], [3.920472, 3.921834, 0.005775], [3.910618, 5.864653, 1.96257], [5.863291, 3.911979, 1.96257], [5.863291, 5.864653, 0.005775], [3.908409, 3.909771, 3.913043], [3.910511, 5.864653, 5.867925], [5.863291, 3.911873, 5.867925], [5.863291, 5.864653, 3.915145], [3.908409, 3.909771, 7.822807], [3.910618, 5.864653, 9.773281], [5.863291, 3.911979, 9.773281], [5.863291, 5.864653, 7.820706], [3.920472, 7.807472, 0.005775], [3.911923, 9.771918, 1.960661], [5.863291, 7.817327, 1.96257], [5.863291, 9.771464, 0.005775], [3.908409, 7.819535, 3.913043], [3.910618, 9.770008, 5.867925], [5.863291, 7.817434, 5.867925], [5.863291, 9.770008, 3.915251], [3.908409, 7.819535, 7.822807], [3.911923, 9.771918, 9.77519], [5.863291, 7.817327, 9.773281], [5.863291, 9.770008, 7.820599], [7.819586, 0.002503, 0.005775], [7.81466, 1.957389, 1.960661], [9.770879, 0.002503, 1.960337], [9.770879, 1.957065, 0.005775], [7.80611, 0.002503, 3.925106], [7.815965, 1.959298, 5.867925], [9.770102, 0.002503, 5.867925], [9.770556, 1.957389, 3.916557], [7.80611, 0.002503, 7.810744], [7.81466, 1.957389, 9.77519], [9.770879, 0.002503, 9.775513], [9.770556, 1.957389, 7.819294], [7.80611, 3.921834, 0.005775], [7.815965, 5.864653, 1.96257], [9.770556, 3.913284, 1.960661], [9.770102, 5.864653, 0.005775], [7.818173, 3.909771, 3.913043], [7.816072, 5.864653, 5.867925], [9.768647, 3.911979, 5.867925], [9.768647, 5.864653, 3.915251], [7.818173, 3.909771, 7.822807], [7.815965, 5.864653, 9.773281], [9.770556, 3.913284, 9.77519], [9.768647, 5.864653, 7.820599], [7.80611, 7.807472, 0.005775], [7.81466, 9.771918, 1.960661], [9.770556, 7.816022, 1.960661], [9.770879, 9.772241, 0.005775], [7.818173, 7.819535, 3.913043], [7.815965, 9.770008, 5.867925], [9.768647, 7.817327, 5.867925], [9.770556, 9.771918, 3.916557], [7.818173, 7.819535, 7.822807], [7.81466, 9.771918, 9.77519], [9.770556, 7.816022, 9.77519], [9.770556, 9.771918, 7.819294]]}, "relaxed_by_dft_angstrom": {"symbols": ["Zr", "Pd", "Pd", "Pd", "Pd", "Pd", "Pd", "Pd", "Pd", "Pd", "Pd", "Pd", "Pd", "Pd", "Pd", "Pd", "Pd", "Pd", "Pd", "Pd", "Pd", "Pd", "Pd", "Pd", "Pd", "Pd", "Pd", "Pd", "Pd", "Pd", "Pd", "Pd", "Pd", "Pd", "Pd", "Pd", "Pd", "Pd", "Pd", "Pd", "Pd", "Pd", "Pd", "Pd", "Pd", "Pd", "Pd", "Pd", "Pd", "Pd", "Pd", "Pd", "Pd", "Pd", "Pd", "Pd", "Pd", "Pd", "Pd", "Pd", "Pd", "Pd", "Pd", "Pd", "Pd", "Pd", "Pd", "Pd", "Pd", "Pd", "Pd", "Pd", "Pd", "Pd", "Pd", "Pd", "Pd", "Pd", "Pd", "Pd", "Pd", "Pd", "Pd", "Pd", "Pd", "Pd", "Pd", "Pd", "Pd", "Pd", "Pd", "Pd", "Pd", "Pd", "Pd", "Pd", "Pd", "Pd", "Pd", "Pd", "Pd", "Pd", "Pd", "Pd", "Pd", "Pd", "Pd", "Pd"], "cell": [[11.7243, 0.0, 0.0], [0.0, 11.7243, 0.0], [0.0, 0.0, 11.7243]], "positions": [[0.001141, 0.002503, 0.005775], [0.001141, 1.957065, 1.960337], [1.955703, 0.002503, 1.960337], [1.955703, 1.957065, 0.005775], [0.001141, 0.002503, 3.91163], [0.001141, 1.957842, 5.867925], [1.95648, 0.002503, 5.867925], [1.956027, 1.957389, 3.916556], [0.001141, 0.002503, 7.82422], [0.001141, 1.957065, 9.775513], [1.955703, 0.002503, 9.775513], [1.956027, 1.957389, 7.819294], [0.001141, 3.908358, 0.005775], [0.001141, 5.864653, 1.961114], [1.956027, 3.913284, 1.960661], [1.95648, 5.864653, 0.005775], [0.001141, 3.921834, 3.925106], [0.001141, 5.864653, 5.867925], [1.957936, 3.911979, 5.867925], [1.957936, 5.864653, 3.915251], [0.001141, 3.921834, 7.810744], [0.001141, 5.864653, 9.774736], [1.956027, 3.913284, 9.77519], [1.957936, 5.864653, 7.820599], [0.001141, 7.820948, 0.005775], [0.001141, 9.772241, 1.960337], [1.956027, 7.816022, 1.960661], [1.955703, 9.772241, 0.005775], [0.001141, 7.807472, 3.925106], [0.001141, 9.771464, 5.867925], [1.957936, 7.817327, 5.867925], [1.956027, 9.771918, 3.916556], [0.001141, 7.807472, 7.810744], [0.001141, 9.772241, 9.775513], [1.956027, 7.816022, 9.77519], [1.956027, 9.771918, 7.819294], [3.906996, 0.002503, 0.005775], [3.911923, 1.957389, 1.960661], [5.863291, 0.002503, 1.961114], [5.863291, 1.957842, 0.005775], [3.920472, 0.002503, 3.925106], [3.910617, 1.959298, 5.867925], [5.863291, 0.002503, 5.867925], [5.863291, 1.959298, 3.915251], [3.920472, 0.002503, 7.810744], [3.911923, 1.957389, 9.77519], [5.863291, 0.002503, 9.774736], [5.863291, 1.959298, 7.820599], [3.920472, 3.921834, 0.005775], [3.910617, 5.864653, 1.96257], [5.863291, 3.911979, 1.96257], [5.863291, 5.864653, 0.005775], [3.908409, 3.909771, 3.913043], [3.910511, 5.864653, 5.867925], [5.863291, 3.911873, 5.867925], [5.863291, 5.864653, 3.915145], [3.908409, 3.909771, 7.822807], [3.910617, 5.864653, 9.77328], [5.863291, 3.911979, 9.77328], [5.863291, 5.864653, 7.820706], [3.920472, 7.807472, 0.005775], [3.911923, 9.771918, 1.960661], [5.863291, 7.817327, 1.96257], [5.863291, 9.771464, 0.005775], [3.908409, 7.819535, 3.913043], [3.910617, 9.770008, 5.867925], [5.863291, 7.817434, 5.867925], [5.863291, 9.770008, 3.915251], [3.908409, 7.819535, 7.822807], [3.911923, 9.771918, 9.77519], [5.863291, 7.817327, 9.77328], [5.863291, 9.770008, 7.820599], [7.819586, 0.002503, 0.005775], [7.81466, 1.957389, 1.960661], [9.770879, 0.002503, 1.960337], [9.770879, 1.957065, 0.005775], [7.80611, 0.002503, 3.925106], [7.815965, 1.959298, 5.867925], [9.770102, 0.002503, 5.867925], [9.770556, 1.957389, 3.916556], [7.80611, 0.002503, 7.810744], [7.81466, 1.957389, 9.77519], [9.770879, 0.002503, 9.775513], [9.770556, 1.957389, 7.819294], [7.80611, 3.921834, 0.005775], [7.815965, 5.864653, 1.96257], [9.770556, 3.913284, 1.960661], [9.770102, 5.864653, 0.005775], [7.818173, 3.909771, 3.913043], [7.816072, 5.864653, 5.867925], [9.768647, 3.911979, 5.867925], [9.768647, 5.864653, 3.915251], [7.818173, 3.909771, 7.822807], [7.815965, 5.864653, 9.77328], [9.770556, 3.913284, 9.77519], [9.768647, 5.864653, 7.820599], [7.80611, 7.807472, 0.005775], [7.81466, 9.771918, 1.960661], [9.770556, 7.816022, 1.960661], [9.770879, 9.772241, 0.005775], [7.818173, 7.819535, 3.913043], [7.815965, 9.770008, 5.867925], [9.768647, 7.817327, 5.867925], [9.770556, 9.771918, 3.916556], [7.818173, 7.819535, 7.822807], [7.81466, 9.771918, 9.77519], [9.770556, 7.816022, 9.77519], [9.770556, 9.771918, 7.819294]]}}, {"cell": "clean Σ5(210) tilt boundary", "k_mesh": [4, 4, 2], "energy_eV": -614736.0621304845, "stress_GPa": [[2.4553, -0.009, 0.0613], [-0.009, 2.2455, 0.0176], [0.0613, 0.0176, -0.5007]], "total_site_moment_bohr_magnetons": 0.0, "start_made_by": "relaxation in the learned potential PET-OMat", "start_angstrom": {"symbols": ["Pd", "Pd", "Pd", "Pd", "Pd", "Pd", "Pd", "Pd", "Pd", "Pd", "Pd", "Pd", "Pd", "Pd", "Pd", "Pd", "Pd", "Pd", "Pd", "Pd", "Pd", "Pd", "Pd", "Pd", "Pd", "Pd", "Pd", "Pd", "Pd", "Pd", "Pd", "Pd", "Pd", "Pd", "Pd", "Pd", "Pd", "Pd", "Pd", "Pd", "Pd", "Pd", "Pd", "Pd", "Pd", "Pd", "Pd", "Pd", "Pd", "Pd", "Pd", "Pd", "Pd", "Pd", "Pd", "Pd", "Pd", "Pd", "Pd", "Pd", "Pd", "Pd", "Pd", "Pd", "Pd", "Pd", "Pd", "Pd", "Pd", "Pd", "Pd", "Pd", "Pd", "Pd", "Pd", "Pd", "Pd", "Pd", "Pd", "Pd", "Pd", "Pd", "Pd", "Pd", "Pd", "Pd", "Pd", "Pd"], "cell": [[7.8162, 0.0, 0.0], [0.0, 8.738777, 0.0], [-1.921483, 1.092347, 19.982565]], "positions": [[0.003328, 1.117722, 15.437052], [1.962753, 2.862383, 16.657819], [0.008077, 4.580934, 17.268816], [0.009167, 1.916829, 18.228467], [1.964155, 3.718393, 19.146506], [5.872721, 1.090583, 19.993841], [1.932519, 1.739813, 0.858611], [3.887507, 3.541377, 1.77665], [3.888597, 0.877273, 2.736301], [1.933921, 2.595823, 3.347298], [1.939297, 8.709873, 4.568064], [1.952086, 2.765202, 14.203869], [3.906492, 4.481781, 13.620165], [-0.002989, 1.815455, 12.638717], [1.949822, 3.610019, 11.7161], [1.949211, 0.979267, 10.899016], [-0.005713, 2.729103, 10.002558], [1.947464, 4.47894, 9.1061], [1.946852, 1.848188, 8.289016], [3.899663, 3.642751, 7.3664], [-0.009818, 0.976425, 6.384951], [1.944588, 2.693004, 5.801248], [1.957378, 5.48711, 15.437052], [3.916803, 7.231772, 16.657819], [1.962127, 8.950322, 17.268816], [1.963217, 6.286218, 18.228467], [3.918205, 8.087782, 19.146506], [0.010571, 5.459971, 19.993841], [3.886569, 6.109202, 0.858611], [5.841557, 7.910766, 1.77665], [5.842647, 5.246661, 2.736301], [3.887971, 6.965212, 3.347298], [3.893347, 4.340485, 4.568064], [3.906136, 7.134591, 14.203869], [5.860542, 8.85117, 13.620165], [1.951061, 6.184844, 12.638717], [3.903872, 7.979407, 11.7161], [3.903261, 5.348656, 10.899016], [1.948337, 7.098492, 10.002558], [3.901514, 8.848328, 9.1061], [3.900902, 6.217576, 8.289016], [5.853713, 8.01214, 7.3664], [1.944232, 5.345814, 6.384951], [3.898638, 7.062393, 5.801248], [3.911428, 1.117722, 15.437052], [5.870853, 2.862383, 16.657819], [3.916177, 4.580934, 17.268816], [3.917267, 1.916829, 18.228467], [5.872255, 3.718393, 19.146506], [1.964621, 1.090583, 19.993841], [5.840619, 1.739813, 0.858611], [-0.020593, 3.541377, 1.77665], [-0.019503, 0.877273, 2.736301], [5.842021, 2.595823, 3.347298], [5.847397, 8.709873, 4.568064], [5.860186, 2.765202, 14.203869], [-0.001608, 4.481781, 13.620165], [3.905111, 1.815455, 12.638717], [5.857922, 3.610019, 11.7161], [5.857311, 0.979267, 10.899016], [3.902387, 2.729103, 10.002558], [5.855564, 4.47894, 9.1061], [5.854952, 1.848188, 8.289016], [-0.008437, 3.642751, 7.3664], [3.898282, 0.976425, 6.384951], [5.852688, 2.693004, 5.801248], [5.865478, 5.48711, 15.437052], [0.008703, 7.231772, 16.657819], [5.870227, 8.950322, 17.268816], [5.871317, 6.286218, 18.228467], [0.010105, 8.087782, 19.146506], [3.918671, 5.459971, 19.993841], [-0.021531, 6.109202, 0.858611], [1.933457, 7.910766, 1.77665], [1.934547, 5.246661, 2.736301], [-0.020129, 6.965212, 3.347298], [-0.014753, 4.340485, 4.568064], [-0.001964, 7.134591, 14.203869], [1.952442, 8.85117, 13.620165], [5.859161, 6.184844, 12.638717], [-0.004228, 7.979407, 11.7161], [-0.004839, 5.348656, 10.899016], [5.856437, 7.098492, 10.002558], [-0.006586, 8.848328, 9.1061], [-0.007198, 6.217576, 8.289016], [1.945613, 8.01214, 7.3664], [5.852332, 5.345814, 6.384951], [-0.009462, 7.062393, 5.801248]]}, "relaxed_by_dft_angstrom": {"symbols": ["Pd", "Pd", "Pd", "Pd", "Pd", "Pd", "Pd", "Pd", "Pd", "Pd", "Pd", "Pd", "Pd", "Pd", "Pd", "Pd", "Pd", "Pd", "Pd", "Pd", "Pd", "Pd", "Pd", "Pd", "Pd", "Pd", "Pd", "Pd", "Pd", "Pd", "Pd", "Pd", "Pd", "Pd", "Pd", "Pd", "Pd", "Pd", "Pd", "Pd", "Pd", "Pd", "Pd", "Pd", "Pd", "Pd", "Pd", "Pd", "Pd", "Pd", "Pd", "Pd", "Pd", "Pd", "Pd", "Pd", "Pd", "Pd", "Pd", "Pd", "Pd", "Pd", "Pd", "Pd", "Pd", "Pd", "Pd", "Pd", "Pd", "Pd", "Pd", "Pd", "Pd", "Pd", "Pd", "Pd", "Pd", "Pd", "Pd", "Pd", "Pd", "Pd", "Pd", "Pd", "Pd", "Pd", "Pd", "Pd"], "cell": [[7.8162, 0.0, 0.0], [0.0, 8.738777, 0.0], [-1.921483, 1.092347, 19.982565]], "positions": [[0.003328, 1.117722, 15.437052], [1.962753, 2.862383, 16.657819], [0.008077, 4.580934, 17.268816], [0.009167, 1.916829, 18.228467], [1.964155, 3.718393, 19.146506], [5.872721, 1.090583, 19.993841], [1.932519, 1.739813, 0.858611], [3.887507, 3.541377, 1.77665], [3.888597, 0.877273, 2.736301], [1.933921, 2.595823, 3.347298], [1.939297, 8.709873, 4.568064], [1.952086, 2.765202, 14.203869], [3.906492, 4.481781, 13.620165], [-0.002989, 1.815455, 12.638717], [1.949822, 3.610019, 11.7161], [1.949211, 0.979267, 10.899016], [-0.005713, 2.729103, 10.002558], [1.947464, 4.47894, 9.1061], [1.946852, 1.848188, 8.289016], [3.899663, 3.642751, 7.3664], [-0.009818, 0.976425, 6.384951], [1.944588, 2.693004, 5.801248], [1.957378, 5.48711, 15.437052], [3.916803, 7.231772, 16.657819], [1.962127, 8.950322, 17.268816], [1.963217, 6.286218, 18.228467], [3.918205, 8.087782, 19.146506], [0.010571, 5.459971, 19.993841], [3.886569, 6.109202, 0.858611], [5.841557, 7.910766, 1.77665], [5.842647, 5.246661, 2.736301], [3.887971, 6.965212, 3.347298], [3.893347, 4.340485, 4.568064], [3.906136, 7.134591, 14.203869], [5.860542, 8.85117, 13.620165], [1.951061, 6.184844, 12.638717], [3.903872, 7.979407, 11.7161], [3.903261, 5.348656, 10.899016], [1.948337, 7.098492, 10.002558], [3.901514, 8.848328, 9.1061], [3.900902, 6.217576, 8.289016], [5.853713, 8.01214, 7.3664], [1.944232, 5.345814, 6.384951], [3.898638, 7.062393, 5.801248], [3.911428, 1.117722, 15.437052], [5.870853, 2.862383, 16.657819], [3.916177, 4.580934, 17.268816], [3.917267, 1.916829, 18.228467], [5.872255, 3.718393, 19.146506], [1.964621, 1.090583, 19.993841], [5.840619, 1.739813, 0.858611], [-0.020593, 3.541377, 1.77665], [-0.019503, 0.877273, 2.736301], [5.842021, 2.595823, 3.347298], [5.847397, 8.709873, 4.568064], [5.860186, 2.765202, 14.203869], [-0.001608, 4.481781, 13.620165], [3.905111, 1.815455, 12.638717], [5.857922, 3.610019, 11.7161], [5.857311, 0.979267, 10.899016], [3.902387, 2.729103, 10.002558], [5.855564, 4.47894, 9.1061], [5.854952, 1.848188, 8.289016], [-0.008437, 3.642751, 7.3664], [3.898282, 0.976425, 6.384951], [5.852688, 2.693004, 5.801248], [5.865478, 5.48711, 15.437052], [0.008703, 7.231772, 16.657819], [5.870227, 8.950322, 17.268816], [5.871317, 6.286218, 18.228467], [0.010105, 8.087782, 19.146506], [3.918671, 5.459971, 19.993841], [-0.021531, 6.109202, 0.858611], [1.933457, 7.910766, 1.77665], [1.934547, 5.246661, 2.736301], [-0.020129, 6.965212, 3.347298], [-0.014753, 4.340485, 4.568064], [-0.001964, 7.134591, 14.203869], [1.952442, 8.85117, 13.620165], [5.859161, 6.184844, 12.638717], [-0.004228, 7.979407, 11.7161], [-0.004839, 5.348656, 10.899016], [5.856437, 7.098492, 10.002558], [-0.006586, 8.848328, 9.1061], [-0.007198, 6.217576, 8.289016], [1.945613, 8.01214, 7.3664], [5.852332, 5.345814, 6.384951], [-0.009462, 7.062393, 5.801248]]}}, {"cell": "Σ5(210) tilt boundary with one Zr", "site": "in place of one Pd, 0.1 Å from site 5, 11 neighbours at 2.68–2.93 Å and the next at 3.49", "energy_from_the_grain_eV": -0.105, "k_mesh": [4, 4, 2], "energy_eV": -611949.4942160608, "stress_GPa": [[1.8223, -0.0071, 0.0599], [-0.0071, 1.6795, 0.0168], [0.0599, 0.0168, -0.7723]], "total_site_moment_bohr_magnetons": 0.0, "start_made_by": "relaxation in the learned potential PET-OMat", "start_angstrom": {"symbols": ["Pd", "Pd", "Pd", "Pd", "Pd", "Pd", "Pd", "Pd", "Pd", "Pd", "Pd", "Pd", "Pd", "Pd", "Pd", "Pd", "Pd", "Pd", "Pd", "Pd", "Pd", "Pd", "Pd", "Pd", "Pd", "Pd", "Pd", "Pd", "Pd", "Pd", "Pd", "Pd", "Pd", "Pd", "Pd", "Pd", "Pd", "Pd", "Pd", "Pd", "Pd", "Pd", "Pd", "Pd", "Pd", "Pd", "Pd", "Pd", "Pd", "Pd", "Pd", "Pd", "Pd", "Pd", "Pd", "Pd", "Pd", "Pd", "Pd", "Pd", "Pd", "Pd", "Pd", "Pd", "Pd", "Pd", "Pd", "Pd", "Zr", "Pd", "Pd", "Pd", "Pd", "Pd", "Pd", "Pd", "Pd", "Pd", "Pd", "Pd", "Pd", "Pd", "Pd", "Pd", "Pd", "Pd", "Pd", "Pd"], "cell": [[7.8162, 0.0, 0.0], [0.0, 8.738777, 0.0], [-1.921483, 1.092347, 19.982565]], "positions": [[0.014627, 1.100123, 15.460271], [1.96248, 2.852817, 16.660034], [0.012959, 4.580413, 17.292952], [0.002201, 1.908008, 18.225016], [1.964177, 3.723433, 19.168392], [5.872391, 1.064576, 19.964674], [1.930192, 1.721314, 0.866282], [3.887182, 3.528343, 1.79602], [3.888188, 0.85798, 2.727985], [1.937407, 2.577401, 3.358156], [1.942486, 8.70946, 4.573151], [1.951919, 2.804955, 14.190885], [3.933148, 4.495471, 13.607167], [-0.005183, 1.823853, 12.652414], [1.950256, 3.62207, 11.709708], [1.949605, 0.995245, 10.902874], [-0.008339, 2.742166, 10.008376], [1.948009, 4.494241, 9.10883], [1.947296, 1.864999, 8.296528], [3.899985, 3.65903, 7.372473], [-0.009057, 0.99283, 6.385969], [1.943591, 2.708122, 5.810121], [1.956532, 5.419479, 15.421769], [3.88013, 7.215808, 16.650686], [1.961388, 8.946689, 17.303508], [1.962324, 6.278906, 18.273123], [3.924836, 8.076234, 19.149163], [-0.002231, 5.450436, 20.025997], [3.886089, 6.091671, 0.889981], [5.846825, 7.891353, 1.782602], [5.84714, 5.233056, 2.766348], [3.888311, 6.953449, 3.362127], [3.893385, 4.337515, 4.579963], [3.885468, 7.137197, 14.186026], [5.860221, 8.853249, 13.675823], [1.950814, 6.189035, 12.627749], [3.907972, 7.998484, 11.710203], [3.906444, 5.36549, 10.895749], [1.948931, 7.115284, 10.00134], [3.902999, 8.865665, 9.107118], [3.901182, 6.233242, 8.29281], [5.854148, 8.030786, 7.369189], [1.944832, 5.362755, 6.38729], [3.898233, 7.080332, 5.811829], [3.899723, 1.100973, 15.460285], [5.869971, 2.882482, 16.663872], [3.910213, 4.580819, 17.292658], [3.922858, 1.908167, 18.225582], [5.871775, 3.697749, 19.164087], [1.96461, 1.074543, 19.999146], [5.842962, 1.721283, 0.866595], [-0.020772, 3.52646, 1.800865], [-0.019496, 0.863915, 2.747346], [5.838225, 2.57738, 3.357932], [5.843966, 8.709862, 4.573184], [5.859705, 2.766725, 14.205291], [-0.028261, 4.495395, 13.608215], [3.907244, 1.82422, 12.651742], [5.858544, 3.624577, 11.714939], [5.857757, 0.992998, 10.911687], [3.906407, 2.742407, 10.008209], [5.856263, 4.495031, 9.106619], [5.855482, 1.864078, 8.294828], [-0.008056, 3.658902, 7.373466], [3.897971, 0.994465, 6.388194], [5.853335, 2.706777, 5.809559], [5.864885, 5.571468, 15.455959], [0.043445, 7.216434, 16.650867], [5.868908, 8.933198, 17.181528], [5.870515, 6.291916, 18.233637], [0.003256, 8.076531, 19.148954], [3.931312, 5.450676, 20.02613], [-0.021651, 6.100921, 0.871165], [1.927507, 7.891615, 1.782691], [1.92993, 5.23351, 2.766605], [-0.020652, 6.956471, 3.363798], [-0.014909, 4.333827, 4.581718], [0.017574, 7.137571, 14.186151], [1.952155, 8.872867, 13.609361], [5.859445, 6.21174, 12.634557], [-0.007545, 7.998479, 11.709973], [-0.006965, 5.365376, 10.895718], [5.857126, 7.116466, 9.999122], [-0.006823, 8.865897, 9.106829], [-0.006344, 6.233609, 8.292491], [1.945909, 8.031254, 7.370773], [5.852497, 5.362289, 6.386672], [-0.009171, 7.078551, 5.811814]]}, "relaxed_by_dft_angstrom": {"symbols": ["Pd", "Pd", "Pd", "Pd", "Pd", "Pd", "Pd", "Pd", "Pd", "Pd", "Pd", "Pd", "Pd", "Pd", "Pd", "Pd", "Pd", "Pd", "Pd", "Pd", "Pd", "Pd", "Pd", "Pd", "Pd", "Pd", "Pd", "Pd", "Pd", "Pd", "Pd", "Pd", "Pd", "Pd", "Pd", "Pd", "Pd", "Pd", "Pd", "Pd", "Pd", "Pd", "Pd", "Pd", "Pd", "Pd", "Pd", "Pd", "Pd", "Pd", "Pd", "Pd", "Pd", "Pd", "Pd", "Pd", "Pd", "Pd", "Pd", "Pd", "Pd", "Pd", "Pd", "Pd", "Pd", "Pd", "Pd", "Pd", "Zr", "Pd", "Pd", "Pd", "Pd", "Pd", "Pd", "Pd", "Pd", "Pd", "Pd", "Pd", "Pd", "Pd", "Pd", "Pd", "Pd", "Pd", "Pd", "Pd"], "cell": [[7.8162, 0.0, 0.0], [0.0, 8.738777, 0.0], [-1.921483, 1.092347, 19.982565]], "positions": [[0.018583, 1.103696, 15.456804], [1.961844, 2.85025, 16.66183], [0.017306, 4.583585, 17.30099], [-0.000254, 1.907196, 18.222846], [1.963588, 3.72487, 19.169337], [5.871955, 1.062623, 19.9683], [1.926978, 1.720478, 0.861076], [3.887163, 3.524643, 1.799359], [3.888982, 0.856549, 2.731129], [1.933525, 2.569245, 3.356303], [1.943954, 8.708485, 4.571057], [1.951739, 2.79748, 14.182358], [3.92941, 4.495623, 13.615413], [-0.007377, 1.817321, 12.648487], [1.949412, 3.617433, 11.703244], [1.949539, 0.988074, 10.904912], [-0.009089, 2.742158, 10.008526], [1.948019, 4.503677, 9.106409], [1.946947, 1.874012, 8.299456], [3.900773, 3.666137, 7.375474], [-0.008118, 0.997776, 6.372703], [1.945218, 2.71266, 5.813691], [1.956668, 5.404579, 15.421555], [3.885319, 7.218415, 16.648724], [1.961263, 8.942569, 17.303078], [1.962597, 6.285728, 18.275995], [3.918687, 8.076894, 19.150184], [-0.00092, 5.452957, 20.026988], [3.886008, 6.090843, 0.896766], [5.847354, 7.891269, 1.783646], [5.84577, 5.228881, 2.774492], [3.887667, 6.949391, 3.364229], [3.8941, 4.331526, 4.581715], [3.892484, 7.139556, 14.186992], [5.860728, 8.855913, 13.680034], [1.950944, 6.18449, 12.629466], [3.905553, 7.989867, 11.706281], [3.906925, 5.356893, 10.898111], [1.948207, 7.114744, 10.000831], [3.902926, 8.874405, 9.103115], [3.901254, 6.242142, 8.295816], [5.85519, 8.039172, 7.369738], [1.945767, 5.366815, 6.376756], [3.8997, 7.084588, 5.816871], [3.895094, 1.103865, 15.457175], [5.870644, 2.890012, 16.666127], [3.90579, 4.583244, 17.300412], [3.925509, 1.906836, 18.222333], [5.871734, 3.706289, 19.164248], [1.964, 1.077933, 20.000637], [5.845166, 1.720307, 0.860853], [-0.020637, 3.52868, 1.801871], [-0.019936, 0.857954, 2.752242], [5.841718, 2.570371, 3.355709], [5.844319, 8.708848, 4.571091], [5.859271, 2.766657, 14.202883], [-0.0255, 4.495387, 13.615537], [3.908934, 1.816947, 12.648597], [5.858026, 3.616336, 11.713519], [5.857088, 0.983506, 10.911207], [3.906262, 2.742182, 10.008445], [5.855958, 4.504407, 9.10418], [5.856202, 1.873224, 8.296943], [-0.008, 3.666115, 7.375969], [3.898453, 0.99885, 6.376832], [5.854276, 2.710914, 5.812472], [5.864507, 5.551895, 15.456111], [0.038663, 7.21836, 16.648584], [5.869317, 8.939066, 17.169063], [5.870541, 6.29895, 18.236646], [0.008111, 8.076931, 19.150114], [3.929128, 5.452743, 20.027005], [-0.021932, 6.099553, 0.870794], [1.927149, 7.891543, 1.783559], [1.931797, 5.228409, 2.774611], [-0.020121, 6.947874, 3.359573], [-0.013616, 4.333509, 4.584841], [0.01064, 7.138813, 14.186866], [1.95186, 8.865459, 13.616635], [5.858776, 6.204107, 12.632539], [-0.006291, 7.990399, 11.706471], [-0.008445, 5.357373, 10.897845], [5.856944, 7.116973, 9.998601], [-0.007157, 8.874378, 9.103195], [-0.006264, 6.241997, 8.294228], [1.945612, 8.039387, 7.371643], [5.852731, 5.366674, 6.376588], [-0.008285, 7.083976, 5.813607]]}}, {"cell": "Σ5(210) tilt boundary with one Zr", "site": "in place of one Pd, 0.0 Å from site 6, 12 neighbours at 2.69–2.87 Å and the next at 3.75", "energy_from_the_grain_eV": -0.007, "k_mesh": [4, 4, 2], "energy_eV": -611949.3933556882, "stress_GPa": [[1.7626, -0.0091, 0.0565], [-0.0091, 1.5872, -0.015], [0.0565, -0.015, -0.9294]], "total_site_moment_bohr_magnetons": 0.0, "start_made_by": "relaxation in the learned potential PET-OMat", "start_angstrom": {"symbols": ["Pd", "Pd", "Pd", "Pd", "Pd", "Pd", "Pd", "Pd", "Pd", "Pd", "Pd", "Pd", "Pd", "Zr", "Pd", "Pd", "Pd", "Pd", "Pd", "Pd", "Pd", "Pd", "Pd", "Pd", "Pd", "Pd", "Pd", "Pd", "Pd", "Pd", "Pd", "Pd", "Pd", "Pd", "Pd", "Pd", "Pd", "Pd", "Pd", "Pd", "Pd", "Pd", "Pd", "Pd", "Pd", "Pd", "Pd", "Pd", "Pd", "Pd", "Pd", "Pd", "Pd", "Pd", "Pd", "Pd", "Pd", "Pd", "Pd", "Pd", "Pd", "Pd", "Pd", "Pd", "Pd", "Pd", "Pd", "Pd", "Pd", "Pd", "Pd", "Pd", "Pd", "Pd", "Pd", "Pd", "Pd", "Pd", "Pd", "Pd", "Pd", "Pd", "Pd", "Pd", "Pd", "Pd", "Pd", "Pd"], "cell": [[7.8162, 0.0, 0.0], [0.0, 8.738777, 0.0], [-1.921483, 1.092347, 19.982565]], "positions": [[0.0027, 1.124398, 15.449144], [1.955416, 2.843073, 16.702096], [0.008223, 4.565975, 17.284206], [0.009601, 1.900463, 18.256781], [1.966391, 3.708309, 19.173754], [5.873374, 1.074826, 20.003211], [1.933783, 1.728255, 0.877771], [3.888308, 3.531972, 1.792963], [3.889663, 0.866787, 2.741697], [1.934178, 2.584745, 3.358464], [1.939427, 8.708199, 4.562306], [1.991076, 2.792955, 14.237589], [3.904557, 4.520076, 13.554116], [-0.004933, 1.848007, 12.693238], [1.941771, 3.626193, 11.724407], [1.946273, 0.99485, 10.909705], [-0.005717, 2.725201, 10.01537], [1.94221, 4.492261, 9.106328], [1.94728, 1.857773, 8.287984], [3.900058, 3.655577, 7.376982], [-0.009645, 0.994145, 6.369183], [1.947551, 2.710617, 5.806937], [1.952912, 5.468589, 15.439994], [3.916991, 7.213018, 16.661535], [1.959572, 8.929488, 17.279188], [1.966469, 6.267655, 18.235426], [3.919033, 8.068819, 19.15262], [0.012285, 5.447225, 20.005749], [3.88853, 6.094083, 0.865711], [5.841776, 7.896301, 1.779403], [5.84278, 5.236288, 2.742966], [3.889408, 6.95383, 3.350606], [3.893821, 4.341801, 4.573868], [3.904114, 7.090441, 14.204374], [5.851757, 8.883281, 13.637222], [1.927068, 6.22283, 12.629589], [3.903137, 8.003837, 11.719181], [3.902891, 5.391063, 10.881522], [1.939676, 7.123685, 9.991113], [3.901043, 8.853325, 9.077808], [3.901365, 6.231263, 8.282904], [5.861194, 8.02575, 7.35122], [1.945034, 5.359936, 6.379513], [3.898289, 7.076018, 5.801767], [3.909645, 1.090752, 15.455514], [5.879287, 2.842883, 16.701196], [3.916904, 4.564879, 17.280344], [3.918033, 1.897603, 18.244382], [5.872665, 3.708221, 19.173282], [1.966663, 1.075228, 20.003193], [5.841958, 1.72634, 0.873303], [-0.019866, 3.532194, 1.791147], [-0.019158, 0.866386, 2.740911], [5.843339, 2.584227, 3.356472], [5.847622, 8.708184, 4.562918], [5.816696, 2.793029, 14.237661], [-0.00349, 4.501468, 13.64109], [3.903254, 1.842664, 12.63691], [5.864136, 3.625966, 11.724399], [5.858764, 0.995146, 10.908996], [3.902017, 2.744383, 10.006778], [5.860374, 4.492064, 9.106944], [5.854135, 1.857508, 8.287526], [-0.009041, 3.660045, 7.358873], [3.898005, 0.990536, 6.371827], [5.848883, 2.709565, 5.805639], [5.868066, 5.470902, 15.440218], [0.009108, 7.209008, 16.674779], [5.872951, 8.929301, 17.279815], [5.869264, 6.268069, 18.235786], [0.011589, 8.068844, 19.159389], [3.919747, 5.446923, 20.006211], [-0.021038, 6.094032, 0.864985], [1.934978, 7.897321, 1.781422], [1.936052, 5.236955, 2.743041], [-0.019847, 6.954101, 3.347479], [-0.014836, 4.339971, 4.566484], [-0.004047, 7.18229, 14.222744], [1.958551, 8.883121, 13.637307], [5.880334, 6.222647, 12.630149], [-0.005132, 8.01995, 11.718678], [-0.005934, 5.346172, 10.894501], [5.864467, 7.124273, 9.991692], [-0.006702, 8.867179, 9.099893], [-0.007603, 6.230026, 8.281531], [1.93824, 8.025968, 7.35096], [5.852045, 5.359656, 6.378924], [-0.009445, 7.073674, 5.796674]]}, "relaxed_by_dft_angstrom": {"symbols": ["Pd", "Pd", "Pd", "Pd", "Pd", "Pd", "Pd", "Pd", "Pd", "Pd", "Pd", "Pd", "Pd", "Zr", "Pd", "Pd", "Pd", "Pd", "Pd", "Pd", "Pd", "Pd", "Pd", "Pd", "Pd", "Pd", "Pd", "Pd", "Pd", "Pd", "Pd", "Pd", "Pd", "Pd", "Pd", "Pd", "Pd", "Pd", "Pd", "Pd", "Pd", "Pd", "Pd", "Pd", "Pd", "Pd", "Pd", "Pd", "Pd", "Pd", "Pd", "Pd", "Pd", "Pd", "Pd", "Pd", "Pd", "Pd", "Pd", "Pd", "Pd", "Pd", "Pd", "Pd", "Pd", "Pd", "Pd", "Pd", "Pd", "Pd", "Pd", "Pd", "Pd", "Pd", "Pd", "Pd", "Pd", "Pd", "Pd", "Pd", "Pd", "Pd", "Pd", "Pd", "Pd", "Pd", "Pd", "Pd"], "cell": [[7.8162, 0.0, 0.0], [0.0, 8.738777, 0.0], [-1.921483, 1.092347, 19.982565]], "positions": [[0.001818, 1.122829, 15.457561], [1.96357, 2.845209, 16.704112], [0.007867, 4.563882, 17.275152], [0.009232, 1.898597, 18.258428], [1.96513, 3.707935, 19.173498], [5.871391, 1.07447, 20.007621], [1.933253, 1.728533, 0.877442], [3.888011, 3.532317, 1.793668], [3.890611, 0.866711, 2.748483], [1.935188, 2.582573, 3.358434], [1.939577, 8.706487, 4.560694], [1.982714, 2.790863, 14.237839], [3.904454, 4.512263, 13.550649], [-0.004448, 1.851311, 12.679906], [1.945312, 3.624441, 11.720911], [1.951556, 0.989708, 10.912053], [-0.005977, 2.729078, 10.018997], [1.942291, 4.499627, 9.10332], [1.945337, 1.862495, 8.294616], [3.900173, 3.657602, 7.381409], [-0.008836, 0.995436, 6.357157], [1.948327, 2.711065, 5.8131], [1.956116, 5.472022, 15.440099], [3.916513, 7.216764, 16.660392], [1.95946, 8.931545, 17.280331], [1.964239, 6.266297, 18.232814], [3.918588, 8.065231, 19.153666], [0.011471, 5.446038, 20.005413], [3.88694, 6.092236, 0.864318], [5.84185, 7.8963, 1.778786], [5.842608, 5.235373, 2.750017], [3.889017, 6.953878, 3.347332], [3.89453, 4.341999, 4.576344], [3.904702, 7.083845, 14.195686], [5.851866, 8.879589, 13.64355], [1.926987, 6.219346, 12.622031], [3.903232, 8.001374, 11.71628], [3.902323, 5.389949, 10.877714], [1.939627, 7.126709, 9.989118], [3.901386, 8.860011, 9.071919], [3.90096, 6.238336, 8.281009], [5.860733, 8.030821, 7.350624], [1.944589, 5.359631, 6.370025], [3.899665, 7.072392, 5.802901], [3.909565, 1.081755, 15.45503], [5.870625, 2.845274, 16.704147], [3.91641, 4.567604, 17.281895], [3.917594, 1.893099, 18.248377], [5.872455, 3.708328, 19.174312], [1.966815, 1.074527, 20.007048], [5.841229, 1.727771, 0.875], [-0.019429, 3.532561, 1.794074], [-0.019637, 0.866411, 2.748513], [5.842286, 2.584513, 3.358273], [5.848926, 8.706448, 4.561009], [5.825589, 2.791636, 14.238094], [-0.002862, 4.500481, 13.643762], [3.903972, 1.841085, 12.646648], [5.860453, 3.624551, 11.720886], [5.853632, 0.989891, 10.912022], [3.901956, 2.742845, 10.009307], [5.86032, 4.49969, 9.103496], [5.856864, 1.862666, 8.294626], [-0.008245, 3.662362, 7.365446], [3.898349, 0.98959, 6.358364], [5.850497, 2.709575, 5.813229], [5.864405, 5.473331, 15.440074], [0.009226, 7.214013, 16.675376], [5.87223, 8.931303, 17.28018], [5.870647, 6.266342, 18.232793], [0.010263, 8.068909, 19.159202], [3.918865, 5.446739, 20.007533], [-0.020894, 6.091755, 0.863957], [1.934465, 7.897942, 1.781199], [1.936319, 5.23539, 2.750584], [-0.020099, 6.952264, 3.345392], [-0.013728, 4.337345, 4.569144], [-0.00346, 7.174158, 14.218393], [1.958921, 8.87899, 13.642895], [5.880796, 6.219296, 12.622239], [-0.005166, 8.021169, 11.72015], [-0.005547, 5.349469, 10.89443], [5.864229, 7.126851, 9.989175], [-0.006769, 8.87129, 9.094993], [-0.007217, 6.236508, 8.283515], [1.939163, 8.030721, 7.350591], [5.853207, 5.359077, 6.369666], [-0.00885, 7.074197, 5.799022]]}}, {"cell": "Σ5(210) tilt boundary with one Zr", "site": "in place of one Pd, 0.1 Å from site 6, 12 neighbours at 2.69–2.88 Å and the next at 3.75", "energy_from_the_grain_eV": -0.005, "k_mesh": [4, 4, 2], "energy_eV": -611949.3907488969, "stress_GPa": [[1.7528, -0.0062, 0.0571], [-0.0062, 1.5997, -0.0195], [0.0571, -0.0195, -0.9496]], "total_site_moment_bohr_magnetons": 0.0, "start_made_by": "relaxation in the learned potential PET-OMat", "start_angstrom": {"symbols": ["Pd", "Pd", "Pd", "Zr", "Pd", "Pd", "Pd", "Pd", "Pd", "Pd", "Pd", "Pd", "Pd", "Pd", "Pd", "Pd", "Pd", "Pd", "Pd", "Pd", "Pd", "Pd", "Pd", "Pd", "Pd", "Pd", "Pd", "Pd", "Pd", "Pd", "Pd", "Pd", "Pd", "Pd", "Pd", "Pd", "Pd", "Pd", "Pd", "Pd", "Pd", "Pd", "Pd", "Pd", "Pd", "Pd", "Pd", "Pd", "Pd", "Pd", "Pd", "Pd", "Pd", "Pd", "Pd", "Pd", "Pd", "Pd", "Pd", "Pd", "Pd", "Pd", "Pd", "Pd", "Pd", "Pd", "Pd", "Pd", "Pd", "Pd", "Pd", "Pd", "Pd", "Pd", "Pd", "Pd", "Pd", "Pd", "Pd", "Pd", "Pd", "Pd", "Pd", "Pd", "Pd", "Pd", "Pd", "Pd"], "cell": [[7.8162, 0.0, 0.0], [0.0, 8.738777, 0.0], [-1.921483, 1.092347, 19.982565]], "positions": [[0.001983, 1.123626, 15.438591], [2.006766, 2.880163, 16.636005], [0.00762, 4.594767, 17.248796], [0.009084, 1.943303, 18.175228], [1.953132, 3.72675, 19.150616], [5.877166, 1.101177, 19.999512], [1.932124, 1.724933, 0.867453], [3.88161, 3.539812, 1.785417], [3.881865, 0.875869, 2.749343], [1.933715, 2.613293, 3.379144], [1.93934, 8.714884, 4.583382], [1.948261, 2.753667, 14.174375], [3.906368, 4.475698, 13.618712], [-0.002735, 1.811073, 12.626201], [1.950559, 3.609838, 11.703842], [1.949656, 0.97505, 10.900382], [-0.006603, 2.729973, 9.997694], [1.94791, 4.480471, 9.103476], [1.948388, 1.849295, 8.300886], [3.90399, 3.648577, 7.371316], [-0.011859, 0.980695, 6.396074], [1.945105, 2.690182, 5.828599], [1.959359, 5.483401, 15.442399], [3.916921, 7.190834, 16.664135], [1.969399, 8.975443, 17.269926], [1.941255, 6.316288, 18.245106], [3.917827, 8.104761, 19.159406], [0.010287, 5.450814, 20.004127], [3.877688, 6.122961, 0.87851], [5.840961, 7.904058, 1.819658], [5.842549, 5.246028, 2.75271], [3.877421, 6.956826, 3.371412], [3.894213, 4.336303, 4.57874], [3.905144, 7.127318, 14.204387], [5.863623, 8.839199, 13.616902], [1.951338, 6.17701, 12.642365], [3.903533, 7.97201, 11.719056], [3.90377, 5.34675, 10.900182], [1.948411, 7.094947, 10.007988], [3.903108, 8.847101, 9.114083], [3.901546, 6.218865, 8.29746], [5.854003, 8.014456, 7.377835], [1.944882, 5.350153, 6.386498], [3.898615, 7.068906, 5.818534], [3.912869, 1.087281, 15.432375], [5.826389, 2.88002, 16.637651], [3.91576, 4.618113, 17.337538], [3.915883, 1.938051, 18.244923], [5.882642, 3.726065, 19.151235], [1.959983, 1.100947, 19.9978], [5.840216, 1.74367, 0.867314], [-0.015486, 3.539167, 1.785419], [-0.013504, 0.875775, 2.750347], [5.84161, 2.591823, 3.351137], [5.84744, 8.709593, 4.582759], [5.862667, 2.751435, 14.175363], [-0.002259, 4.473268, 13.622322], [3.904569, 1.805121, 12.63443], [5.857795, 3.609557, 11.705693], [5.857621, 0.975325, 10.900579], [3.90452, 2.728595, 10.00223], [5.856248, 4.481674, 9.105469], [5.854459, 1.849545, 8.293111], [-0.011647, 3.648873, 7.370056], [3.901415, 0.980276, 6.39487], [5.852922, 2.695546, 5.805149], [5.862505, 5.481139, 15.441562], [0.006897, 7.278712, 16.651921], [5.861414, 8.975401, 17.274578], [5.892079, 6.315804, 18.24612], [0.009837, 8.123416, 19.155688], [3.918785, 5.493368, 20.020276], [-0.013019, 6.123119, 0.878961], [1.933241, 7.910688, 1.792202], [1.934356, 5.246034, 2.748215], [-0.009972, 6.956678, 3.371607], [-0.015919, 4.33682, 4.578837], [-0.003014, 7.117826, 14.201811], [1.94834, 8.840339, 13.620831], [5.85834, 6.176953, 12.642849], [-0.003296, 7.972518, 11.717452], [-0.004638, 5.346059, 10.901868], [5.857423, 7.095705, 10.009427], [-0.006778, 8.847984, 9.113093], [-0.006699, 6.218955, 8.297297], [1.946525, 8.01697, 7.377549], [5.853077, 5.351397, 6.384441], [-0.008571, 7.069705, 5.818668]]}, "relaxed_by_dft_angstrom": {"symbols": ["Pd", "Pd", "Pd", "Zr", "Pd", "Pd", "Pd", "Pd", "Pd", "Pd", "Pd", "Pd", "Pd", "Pd", "Pd", "Pd", "Pd", "Pd", "Pd", "Pd", "Pd", "Pd", "Pd", "Pd", "Pd", "Pd", "Pd", "Pd", "Pd", "Pd", "Pd", "Pd", "Pd", "Pd", "Pd", "Pd", "Pd", "Pd", "Pd", "Pd", "Pd", "Pd", "Pd", "Pd", "Pd", "Pd", "Pd", "Pd", "Pd", "Pd", "Pd", "Pd", "Pd", "Pd", "Pd", "Pd", "Pd", "Pd", "Pd", "Pd", "Pd", "Pd", "Pd", "Pd", "Pd", "Pd", "Pd", "Pd", "Pd", "Pd", "Pd", "Pd", "Pd", "Pd", "Pd", "Pd", "Pd", "Pd", "Pd", "Pd", "Pd", "Pd", "Pd", "Pd", "Pd", "Pd", "Pd", "Pd"], "cell": [[7.8162, 0.0, 0.0], [0.0, 8.738777, 0.0], [-1.921483, 1.092347, 19.982565]], "positions": [[0.002952, 1.126563, 15.428907], [1.999232, 2.881974, 16.632663], [0.007445, 4.596061, 17.251052], [0.008916, 1.952335, 18.187961], [1.959045, 3.730007, 19.14914], [5.872764, 1.101061, 20.000467], [1.931891, 1.727647, 0.860391], [3.880054, 3.54091, 1.78319], [3.882953, 0.875508, 2.751267], [1.933577, 2.605849, 3.37274], [1.940148, 8.706829, 4.584971], [1.957546, 2.751893, 14.16909], [3.905436, 4.476375, 13.627201], [-0.003539, 1.803869, 12.621808], [1.948611, 3.600945, 11.699502], [1.950613, 0.964885, 10.900009], [-0.006535, 2.730138, 9.996998], [1.947793, 4.489532, 9.100111], [1.948414, 1.85756, 8.301648], [3.902804, 3.654671, 7.370986], [-0.012364, 0.982602, 6.385159], [1.946241, 2.689983, 5.827399], [1.958779, 5.488168, 15.445887], [3.916216, 7.187191, 16.67207], [1.966637, 8.975002, 17.269824], [1.940901, 6.317833, 18.253203], [3.917492, 8.108744, 19.15806], [0.010007, 5.458065, 20.004754], [3.875372, 6.124904, 0.881265], [5.841195, 7.899923, 1.821968], [5.842683, 5.24582, 2.760429], [3.876194, 6.956498, 3.372242], [3.894334, 4.334763, 4.575891], [3.905725, 7.127649, 14.204607], [5.864491, 8.838984, 13.624446], [1.95051, 6.168615, 12.644553], [3.903502, 7.960296, 11.715005], [3.903239, 5.336205, 10.904018], [1.948147, 7.093584, 10.009621], [3.903043, 8.855461, 9.110834], [3.900934, 6.22555, 8.302114], [5.854367, 8.02136, 7.379634], [1.945318, 5.351418, 6.372616], [3.901184, 7.071614, 5.82476], [3.910864, 1.071803, 15.433218], [5.834254, 2.881055, 16.632493], [3.916285, 4.614013, 17.343996], [3.916908, 1.939999, 18.23343], [5.876492, 3.729909, 19.148972], [1.963453, 1.101174, 20.000785], [5.840171, 1.740986, 0.866365], [-0.013753, 3.540942, 1.78353], [-0.01408, 0.875556, 2.750991], [5.841487, 2.594382, 3.350556], [5.848362, 8.710429, 4.578797], [5.852821, 2.751691, 14.168839], [-0.002123, 4.468434, 13.640262], [3.904639, 1.794804, 12.628889], [5.858295, 3.601236, 11.700272], [5.855806, 0.964829, 10.899954], [3.903506, 2.729375, 10.000531], [5.856098, 4.490453, 9.100915], [5.854713, 1.858305, 8.295724], [-0.009922, 3.65446, 7.370308], [3.902959, 0.982164, 6.38474], [5.853673, 2.698961, 5.809692], [5.862282, 5.486886, 15.445971], [0.00845, 7.272269, 16.650756], [5.864298, 8.974493, 17.269418], [5.892839, 6.317959, 18.252913], [0.009565, 8.130836, 19.150587], [3.918424, 5.498529, 20.025646], [-0.01122, 6.124983, 0.881477], [1.933106, 7.910641, 1.794823], [1.934383, 5.244356, 2.759009], [-0.009262, 6.956703, 3.372471], [-0.014378, 4.334267, 4.576625], [-0.00283, 7.120416, 14.196144], [1.947536, 8.839083, 13.625498], [5.858926, 6.168433, 12.644931], [-0.004304, 7.964661, 11.712345], [-0.004995, 5.336177, 10.906655], [5.857057, 7.092966, 10.010178], [-0.00719, 8.856613, 9.109831], [-0.005958, 6.225779, 8.302033], [1.946713, 8.022233, 7.38086], [5.853117, 5.353051, 6.372389], [-0.009408, 7.071699, 5.825206]]}}, {"cell": "clean Σ9(221) tilt boundary", "k_mesh": [4, 4, 2], "energy_eV": -670623.1949823946, "stress_GPa": [[1.4037, -0.0, 0.0], [-0.0, 0.1951, 0.0384], [0.0, 0.0384, -0.5038]], "total_site_moment_bohr_magnetons": 0.0, "start_made_by": "relaxation in the learned potential PET-OMat", "start_angstrom": {"symbols": ["Pd", "Pd", "Pd", "Pd", "Pd", "Pd", "Pd", "Pd", "Pd", "Pd", "Pd", "Pd", "Pd", "Pd", "Pd", "Pd", "Pd", "Pd", "Pd", "Pd", "Pd", "Pd", "Pd", "Pd", "Pd", "Pd", "Pd", "Pd", "Pd", "Pd", "Pd", "Pd", "Pd", "Pd", "Pd", "Pd", "Pd", "Pd", "Pd", "Pd", "Pd", "Pd", "Pd", "Pd", "Pd", "Pd", "Pd", "Pd", "Pd", "Pd", "Pd", "Pd", "Pd", "Pd", "Pd", "Pd", "Pd", "Pd", "Pd", "Pd", "Pd", "Pd", "Pd", "Pd", "Pd", "Pd", "Pd", "Pd", "Pd", "Pd", "Pd", "Pd", "Pd", "Pd", "Pd", "Pd", "Pd", "Pd", "Pd", "Pd", "Pd", "Pd", "Pd", "Pd", "Pd", "Pd", "Pd", "Pd", "Pd", "Pd", "Pd", "Pd", "Pd", "Pd", "Pd", "Pd"], "cell": [[8.290332, -0.0, -0.0], [0.0, 8.290332, -0.0], [-0.0, -0.829033, 21.45435]], "positions": [[0.69527, 4.89909, 16.166344], [2.076992, 0.810396, 17.327598], [0.69527, 3.049759, 17.936848], [2.076992, 5.432188, 18.452861], [0.69527, -0.615009, 19.150473], [2.076992, 1.679706, 19.903802], [0.69527, 4.024888, 20.475578], [2.076992, 6.334565, 21.094363], [0.69527, 1.134048, 0.386601], [2.076992, 3.443725, 1.005386], [0.69527, 5.788907, 1.577162], [2.076992, 8.083622, 2.330491], [0.69527, 2.036425, 3.028103], [2.076992, 4.418855, 3.544117], [0.69527, 6.658217, 4.153366], [2.076992, 2.569524, 5.31462], [2.076992, 7.167087, 15.620691], [0.69527, 1.235042, 15.027738], [2.076992, 3.478372, 14.340976], [0.69527, 5.801239, 13.632337], [2.076992, -0.168265, 13.031997], [0.69527, 2.124905, 12.386437], [2.076992, 4.421318, 11.703993], [0.69527, 6.730437, 11.05559], [2.076992, 0.738176, 10.425375], [0.69527, 3.047296, 9.776971], [2.076992, 5.343708, 9.094527], [0.69527, 7.636878, 8.448967], [2.076992, 1.667375, 7.848627], [0.69527, 3.990242, 7.139988], [2.076992, 6.233572, 6.453226], [0.69527, 0.301526, 5.860273], [3.458714, 4.89909, 16.166344], [4.840436, 0.810396, 17.327598], [3.458714, 3.049759, 17.936848], [4.840436, 5.432188, 18.452861], [3.458714, -0.615009, 19.150473], [4.840436, 1.679706, 19.903802], [3.458714, 4.024888, 20.475578], [4.840436, 6.334565, 21.094363], [3.458714, 1.134048, 0.386601], [4.840436, 3.443725, 1.005386], [3.458714, 5.788907, 1.577162], [4.840436, 8.083622, 2.330491], [3.458714, 2.036425, 3.028103], [4.840436, 4.418855, 3.544117], [3.458714, 6.658217, 4.153366], [4.840436, 2.569524, 5.31462], [4.840436, 7.167087, 15.620691], [3.458714, 1.235042, 15.027738], [4.840436, 3.478372, 14.340976], [3.458714, 5.801239, 13.632337], [4.840436, -0.168265, 13.031997], [3.458714, 2.124905, 12.386437], [4.840436, 4.421318, 11.703993], [3.458714, 6.730437, 11.05559], [4.840436, 0.738176, 10.425375], [3.458714, 3.047296, 9.776971], [4.840436, 5.343708, 9.094527], [3.458714, 7.636878, 8.448967], [4.840436, 1.667375, 7.848627], [3.458714, 3.990242, 7.139988], [4.840436, 6.233572, 6.453226], [3.458714, 0.301526, 5.860273], [6.222158, 4.89909, 16.166344], [7.60388, 0.810396, 17.327598], [6.222158, 3.049759, 17.936848], [7.60388, 5.432188, 18.452861], [6.222158, -0.615009, 19.150473], [7.60388, 1.679706, 19.903802], [6.222158, 4.024888, 20.475578], [7.60388, 6.334565, 21.094363], [6.222158, 1.134048, 0.386601], [7.60388, 3.443725, 1.005386], [6.222158, 5.788907, 1.577162], [7.60388, 8.083622, 2.330491], [6.222158, 2.036425, 3.028103], [7.60388, 4.418855, 3.544117], [6.222158, 6.658217, 4.153366], [7.60388, 2.569524, 5.31462], [7.60388, 7.167087, 15.620691], [6.222158, 1.235042, 15.027738], [7.60388, 3.478372, 14.340976], [6.222158, 5.801239, 13.632337], [7.60388, -0.168265, 13.031997], [6.222158, 2.124905, 12.386437], [7.60388, 4.421318, 11.703993], [6.222158, 6.730437, 11.05559], [7.60388, 0.738176, 10.425375], [6.222158, 3.047296, 9.776971], [7.60388, 5.343708, 9.094527], [6.222158, 7.636878, 8.448967], [7.60388, 1.667375, 7.848627], [6.222158, 3.990242, 7.139988], [7.60388, 6.233572, 6.453226], [6.222158, 0.301526, 5.860273]]}, "relaxed_by_dft_angstrom": {"symbols": ["Pd", "Pd", "Pd", "Pd", "Pd", "Pd", "Pd", "Pd", "Pd", "Pd", "Pd", "Pd", "Pd", "Pd", "Pd", "Pd", "Pd", "Pd", "Pd", "Pd", "Pd", "Pd", "Pd", "Pd", "Pd", "Pd", "Pd", "Pd", "Pd", "Pd", "Pd", "Pd", "Pd", "Pd", "Pd", "Pd", "Pd", "Pd", "Pd", "Pd", "Pd", "Pd", "Pd", "Pd", "Pd", "Pd", "Pd", "Pd", "Pd", "Pd", "Pd", "Pd", "Pd", "Pd", "Pd", "Pd", "Pd", "Pd", "Pd", "Pd", "Pd", "Pd", "Pd", "Pd", "Pd", "Pd", "Pd", "Pd", "Pd", "Pd", "Pd", "Pd", "Pd", "Pd", "Pd", "Pd", "Pd", "Pd", "Pd", "Pd", "Pd", "Pd", "Pd", "Pd", "Pd", "Pd", "Pd", "Pd", "Pd", "Pd", "Pd", "Pd", "Pd", "Pd", "Pd", "Pd"], "cell": [[8.290332, 0.0, 0.0], [0.0, 8.290332, 0.0], [0.0, -0.829033, 21.45435]], "positions": [[0.69527, 4.89909, 16.166344], [2.076992, 0.810396, 17.327598], [0.69527, 3.049759, 17.936848], [2.076992, 5.432188, 18.452861], [0.69527, -0.615009, 19.150473], [2.076992, 1.679706, 19.903802], [0.69527, 4.024888, 20.475578], [2.076992, 6.334565, 21.094363], [0.69527, 1.134048, 0.386601], [2.076992, 3.443725, 1.005386], [0.69527, 5.788907, 1.577162], [2.076992, 8.083622, 2.330491], [0.69527, 2.036425, 3.028103], [2.076992, 4.418855, 3.544117], [0.69527, 6.658217, 4.153366], [2.076992, 2.569524, 5.31462], [2.076992, 7.167087, 15.620691], [0.69527, 1.235042, 15.027738], [2.076992, 3.478372, 14.340976], [0.69527, 5.801239, 13.632337], [2.076992, -0.168265, 13.031997], [0.69527, 2.124905, 12.386437], [2.076992, 4.421318, 11.703993], [0.69527, 6.730437, 11.05559], [2.076992, 0.738176, 10.425375], [0.69527, 3.047296, 9.776971], [2.076992, 5.343708, 9.094527], [0.69527, 7.636878, 8.448967], [2.076992, 1.667375, 7.848627], [0.69527, 3.990242, 7.139988], [2.076992, 6.233572, 6.453226], [0.69527, 0.301526, 5.860273], [3.458714, 4.89909, 16.166344], [4.840436, 0.810396, 17.327598], [3.458714, 3.049759, 17.936848], [4.840436, 5.432188, 18.452861], [3.458714, -0.615009, 19.150473], [4.840436, 1.679706, 19.903802], [3.458714, 4.024888, 20.475578], [4.840436, 6.334565, 21.094363], [3.458714, 1.134048, 0.386601], [4.840436, 3.443725, 1.005386], [3.458714, 5.788907, 1.577162], [4.840436, 8.083622, 2.330491], [3.458714, 2.036425, 3.028103], [4.840436, 4.418855, 3.544117], [3.458714, 6.658217, 4.153366], [4.840436, 2.569524, 5.31462], [4.840436, 7.167087, 15.620691], [3.458714, 1.235042, 15.027738], [4.840436, 3.478372, 14.340976], [3.458714, 5.801239, 13.632337], [4.840436, -0.168265, 13.031997], [3.458714, 2.124905, 12.386437], [4.840436, 4.421318, 11.703993], [3.458714, 6.730437, 11.05559], [4.840436, 0.738176, 10.425375], [3.458714, 3.047296, 9.776971], [4.840436, 5.343708, 9.094527], [3.458714, 7.636878, 8.448967], [4.840436, 1.667375, 7.848627], [3.458714, 3.990242, 7.139988], [4.840436, 6.233572, 6.453226], [3.458714, 0.301526, 5.860273], [6.222158, 4.89909, 16.166344], [7.60388, 0.810396, 17.327598], [6.222158, 3.049759, 17.936848], [7.60388, 5.432188, 18.452861], [6.222158, -0.615009, 19.150473], [7.60388, 1.679706, 19.903802], [6.222158, 4.024888, 20.475578], [7.60388, 6.334565, 21.094363], [6.222158, 1.134048, 0.386601], [7.60388, 3.443725, 1.005386], [6.222158, 5.788907, 1.577162], [7.60388, 8.083622, 2.330491], [6.222158, 2.036425, 3.028103], [7.60388, 4.418855, 3.544117], [6.222158, 6.658217, 4.153366], [7.60388, 2.569524, 5.31462], [7.60388, 7.167087, 15.620691], [6.222158, 1.235042, 15.027738], [7.60388, 3.478372, 14.340976], [6.222158, 5.801239, 13.632337], [7.60388, -0.168265, 13.031997], [6.222158, 2.124905, 12.386437], [7.60388, 4.421318, 11.703993], [6.222158, 6.730437, 11.05559], [7.60388, 0.738176, 10.425375], [6.222158, 3.047296, 9.776971], [7.60388, 5.343708, 9.094527], [6.222158, 7.636878, 8.448967], [7.60388, 1.667375, 7.848627], [6.222158, 3.990242, 7.139988], [7.60388, 6.233572, 6.453226], [6.222158, 0.301526, 5.860273]]}}, {"cell": "Σ9(221) tilt boundary with one Zr", "site": "in place of one Pd, 0.1 Å from site 8, with like sites only 2.76 Å apart, 12 neighbours at 2.72–2.83 Å and the next at 3.85", "energy_from_the_grain_eV": -0.198, "k_mesh": [4, 4, 2], "energy_eV": -667836.7158385994, "stress_GPa": [[0.8133, -0.0, 0.0], [-0.0, -0.3118, -0.0348], [0.0, -0.0348, -1.009]], "total_site_moment_bohr_magnetons": 0.0, "start_made_by": "relaxation in the learned potential PET-OMat", "start_angstrom": {"symbols": ["Pd", "Pd", "Pd", "Pd", "Pd", "Pd", "Zr", "Pd", "Pd", "Pd", "Pd", "Pd", "Pd", "Pd", "Pd", "Pd", "Pd", "Pd", "Pd", "Pd", "Pd", "Pd", "Pd", "Pd", "Pd", "Pd", "Pd", "Pd", "Pd", "Pd", "Pd", "Pd", "Pd", "Pd", "Pd", "Pd", "Pd", "Pd", "Pd", "Pd", "Pd", "Pd", "Pd", "Pd", "Pd", "Pd", "Pd", "Pd", "Pd", "Pd", "Pd", "Pd", "Pd", "Pd", "Pd", "Pd", "Pd", "Pd", "Pd", "Pd", "Pd", "Pd", "Pd", "Pd", "Pd", "Pd", "Pd", "Pd", "Pd", "Pd", "Pd", "Pd", "Pd", "Pd", "Pd", "Pd", "Pd", "Pd", "Pd", "Pd", "Pd", "Pd", "Pd", "Pd", "Pd", "Pd", "Pd", "Pd", "Pd", "Pd", "Pd", "Pd", "Pd", "Pd", "Pd", "Pd"], "cell": [[8.290332, 0.0, 0.0], [0.0, 8.290332, 0.0], [0.0, -0.829033, 21.45435]], "positions": [[0.696214, 4.910898, 16.148472], [2.089751, 0.78634, 17.330499], [0.696214, 3.038627, 17.904905], [2.078035, 5.455519, 18.445986], [0.696214, -0.613163, 19.163181], [2.073585, 1.678319, 19.908882], [0.696214, 4.035143, 20.427211], [2.074236, 6.344329, 21.101869], [0.696214, 1.154184, 0.398086], [2.074188, 3.471314, 1.006123], [0.696214, 5.804215, 1.582069], [2.077124, 8.090733, 2.344259], [0.696214, 2.047589, 3.029921], [2.080532, 4.431743, 3.556204], [0.696214, 6.667297, 4.18531], [2.074115, 2.578451, 5.322624], [2.080743, 7.158233, 15.612847], [0.696214, 1.222765, 15.032488], [2.077076, 3.46794, 14.339233], [0.696214, 5.7972, 13.622413], [2.077981, -0.171607, 13.029866], [0.696214, 2.121274, 12.388248], [2.078696, 4.418149, 11.705378], [0.696214, 6.730473, 11.056196], [2.078045, 0.740178, 10.428247], [0.696214, 3.049789, 9.780308], [2.078355, 5.347462, 9.101198], [0.696214, 7.643237, 8.458565], [2.07861, 1.67495, 7.854884], [0.696214, 3.99996, 7.144956], [2.079063, 6.245204, 6.468977], [0.696214, 0.314749, 5.874653], [3.461856, 4.881543, 16.156037], [4.84138, 0.816645, 17.327922], [3.448035, 3.047264, 17.942701], [4.84138, 5.417873, 18.450735], [3.477171, -0.616544, 19.163873], [4.84138, 1.695162, 19.912757], [3.437446, 4.036245, 20.472021], [4.84138, 6.345212, 21.11069], [3.469956, 1.164168, 0.411486], [4.84138, 3.479042, 1.02165], [3.455011, 5.803674, 1.586044], [4.84138, 8.088683, 2.347903], [3.464699, 2.033061, 3.05404], [4.84138, 4.430205, 3.557788], [3.459542, 6.665889, 4.169281], [4.84138, 2.58698, 5.330896], [4.84138, 7.159273, 15.631384], [3.45855, 1.225163, 15.027358], [4.84138, 3.462254, 14.331489], [3.461505, 5.794533, 13.633727], [4.84138, -0.17465, 13.037561], [3.459107, 2.119141, 12.385349], [4.84138, 4.418752, 11.705559], [3.459788, 6.730488, 11.060774], [4.84138, 0.737973, 10.42998], [3.46005, 3.049622, 9.780369], [4.84138, 5.348381, 9.101926], [3.460031, 7.643169, 8.455744], [4.84138, 1.673007, 7.855702], [3.458503, 3.999339, 7.147333], [4.84138, 6.243371, 6.46475], [3.460304, 0.313531, 5.866473], [6.220904, 4.881543, 16.156037], [7.593009, 0.78634, 17.330499], [6.234725, 3.047264, 17.942701], [7.604725, 5.455519, 18.445986], [6.20559, -0.616544, 19.163873], [7.609175, 1.678319, 19.908882], [6.245314, 4.036245, 20.472021], [7.608524, 6.344329, 21.101869], [6.212804, 1.164168, 0.411486], [7.608572, 3.471314, 1.006123], [6.227749, 5.803674, 1.586044], [7.605636, 8.090733, 2.344259], [6.218061, 2.033061, 3.05404], [7.602228, 4.431743, 3.556204], [6.223218, 6.665889, 4.169281], [7.608645, 2.578451, 5.322624], [7.602017, 7.158233, 15.612847], [6.224211, 1.225163, 15.027358], [7.605684, 3.46794, 14.339233], [6.221255, 5.794533, 13.633727], [7.604779, -0.171607, 13.029866], [6.223654, 2.119141, 12.385349], [7.604064, 4.418149, 11.705378], [6.222972, 6.730488, 11.060774], [7.604715, 0.740178, 10.428247], [6.22271, 3.049622, 9.780369], [7.604406, 5.347462, 9.101198], [6.222729, 7.643169, 8.455744], [7.60415, 1.67495, 7.854884], [6.224257, 3.999339, 7.147333], [7.603697, 6.245204, 6.468977], [6.222456, 0.313531, 5.866473]]}, "relaxed_by_dft_angstrom": {"symbols": ["Pd", "Pd", "Pd", "Pd", "Pd", "Pd", "Zr", "Pd", "Pd", "Pd", "Pd", "Pd", "Pd", "Pd", "Pd", "Pd", "Pd", "Pd", "Pd", "Pd", "Pd", "Pd", "Pd", "Pd", "Pd", "Pd", "Pd", "Pd", "Pd", "Pd", "Pd", "Pd", "Pd", "Pd", "Pd", "Pd", "Pd", "Pd", "Pd", "Pd", "Pd", "Pd", "Pd", "Pd", "Pd", "Pd", "Pd", "Pd", "Pd", "Pd", "Pd", "Pd", "Pd", "Pd", "Pd", "Pd", "Pd", "Pd", "Pd", "Pd", "Pd", "Pd", "Pd", "Pd", "Pd", "Pd", "Pd", "Pd", "Pd", "Pd", "Pd", "Pd", "Pd", "Pd", "Pd", "Pd", "Pd", "Pd", "Pd", "Pd", "Pd", "Pd", "Pd", "Pd", "Pd", "Pd", "Pd", "Pd", "Pd", "Pd", "Pd", "Pd", "Pd", "Pd", "Pd", "Pd"], "cell": [[8.290332, 0.0, 0.0], [0.0, 8.290332, 0.0], [0.0, -0.829033, 21.45435]], "positions": [[0.696214, 4.919436, 16.152521], [2.086356, 0.770626, 17.336869], [0.696214, 3.032871, 17.898185], [2.083511, 5.447284, 18.442227], [0.696214, -0.616926, 19.170129], [2.074717, 1.680358, 19.910536], [0.696214, 4.03093, 20.428682], [2.074536, 6.33779, 21.105905], [0.696214, 1.151592, 0.395164], [2.076693, 3.470647, 1.01364], [0.696214, 5.794269, 1.578755], [2.075539, 8.096314, 2.333334], [0.696214, 2.058462, 3.031457], [2.082179, 4.442601, 3.560919], [0.696214, 6.685294, 4.175416], [2.073351, 2.580594, 5.323166], [2.082936, 7.158393, 15.600077], [0.696214, 1.221415, 15.039019], [2.075163, 3.468763, 14.342825], [0.696214, 5.799311, 13.617722], [2.078582, -0.169391, 13.025024], [0.696214, 2.126007, 12.395248], [2.07844, 4.417979, 11.708118], [0.696214, 6.726591, 11.046375], [2.078016, 0.745216, 10.438153], [0.696214, 3.050764, 9.778101], [2.07843, 5.343881, 9.093617], [0.696214, 7.642335, 8.462429], [2.078207, 1.673787, 7.860413], [0.696214, 3.99946, 7.145373], [2.078988, 6.246143, 6.460296], [0.696214, 0.316667, 5.884669], [3.458115, 4.881854, 16.154747], [4.84138, 0.791525, 17.334008], [3.455701, 3.033776, 17.934757], [4.84138, 5.408187, 18.445144], [3.474908, -0.62566, 19.171432], [4.84138, 1.688755, 19.914741], [3.441282, 4.030981, 20.469262], [4.84138, 6.340092, 21.113995], [3.468039, 1.167503, 0.407662], [4.84138, 3.48003, 1.025257], [3.458816, 5.803925, 1.587067], [4.84138, 8.09257, 2.339248], [3.466609, 2.040264, 3.058644], [4.84138, 4.442525, 3.563838], [3.457448, 6.687488, 4.165125], [4.84138, 2.587817, 5.331998], [4.84138, 7.154098, 15.617499], [3.458838, 1.225547, 15.036294], [4.84138, 3.465128, 14.3344], [3.46122, 5.795985, 13.626295], [4.84138, -0.171927, 13.031636], [3.459137, 2.12343, 12.393013], [4.84138, 4.417931, 11.7075], [3.45926, 6.726066, 11.049592], [4.84138, 0.742955, 10.439376], [3.459902, 3.050663, 9.778546], [4.84138, 5.345423, 9.094022], [3.460006, 7.641799, 8.460011], [4.84138, 1.672365, 7.862693], [3.458823, 3.998759, 7.146518], [4.84138, 6.245509, 6.455771], [3.460389, 0.319647, 5.878249], [6.224645, 4.881854, 16.154747], [7.596404, 0.770626, 17.336869], [6.227059, 3.033776, 17.934757], [7.599249, 5.447284, 18.442227], [6.207852, -0.62566, 19.171432], [7.608043, 1.680358, 19.910536], [6.241478, 4.030981, 20.469262], [7.608224, 6.33779, 21.105905], [6.214721, 1.167503, 0.407662], [7.606067, 3.470647, 1.01364], [6.223944, 5.803925, 1.587067], [7.607221, 8.096314, 2.333334], [6.216151, 2.040264, 3.058644], [7.600581, 4.442601, 3.560919], [6.225312, 6.687488, 4.165125], [7.609409, 2.580594, 5.323166], [7.599824, 7.158393, 15.600077], [6.223922, 1.225547, 15.036294], [7.607597, 3.468763, 14.342825], [6.221541, 5.795985, 13.626295], [7.604178, -0.169391, 13.025024], [6.223623, 2.12343, 12.393013], [7.604321, 4.417979, 11.708118], [6.2235, 6.726066, 11.049592], [7.604744, 0.745216, 10.438153], [6.222859, 3.050663, 9.778546], [7.60433, 5.343881, 9.093617], [6.222754, 7.641799, 8.460011], [7.604553, 1.673787, 7.860413], [6.223937, 3.998759, 7.146518], [7.603772, 6.246143, 6.460296], [6.222371, 0.319647, 5.878249]]}}, {"cell": "Σ9(221) tilt boundary with one Zr", "site": "in place of one Pd, 0.2 Å from site 3, with like sites only 2.76 Å apart, 11 neighbours at 2.57–3.07 Å and the next at 3.68", "energy_from_the_grain_eV": -0.076, "k_mesh": [4, 4, 2], "energy_eV": -667836.5952800796, "stress_GPa": [[0.8873, -0.0, 0.0], [-0.0, -0.1817, -0.069], [0.0, -0.069, -0.9299]], "total_site_moment_bohr_magnetons": 0.0, "start_made_by": "relaxation in the learned potential PET-OMat", "start_angstrom": {"symbols": ["Pd", "Pd", "Pd", "Pd", "Pd", "Pd", "Pd", "Pd", "Pd", "Pd", "Pd", "Pd", "Pd", "Pd", "Pd", "Pd", "Pd", "Pd", "Pd", "Pd", "Pd", "Pd", "Pd", "Pd", "Pd", "Pd", "Pd", "Pd", "Pd", "Pd", "Pd", "Pd", "Pd", "Pd", "Pd", "Pd", "Pd", "Pd", "Pd", "Pd", "Pd", "Pd", "Pd", "Pd", "Pd", "Pd", "Pd", "Pd", "Pd", "Pd", "Pd", "Pd", "Pd", "Pd", "Pd", "Pd", "Pd", "Pd", "Pd", "Pd", "Pd", "Pd", "Pd", "Pd", "Pd", "Pd", "Pd", "Pd", "Pd", "Pd", "Pd", "Pd", "Pd", "Pd", "Pd", "Pd", "Pd", "Pd", "Pd", "Pd", "Zr", "Pd", "Pd", "Pd", "Pd", "Pd", "Pd", "Pd", "Pd", "Pd", "Pd", "Pd", "Pd", "Pd", "Pd", "Pd"], "cell": [[8.290332, 0.0, 0.0], [0.0, 8.290332, 0.0], [0.0, -0.829033, 21.45435]], "positions": [[0.709533, 4.792884, 16.139768], [2.079853, 0.869827, 17.335789], [0.704029, 3.085472, 18.029613], [2.079189, 5.500775, 18.401675], [0.69282, -0.575944, 19.12902], [2.081966, 1.702326, 19.936581], [0.698429, 4.073192, 20.494753], [2.078196, 6.370578, 21.084482], [0.697715, 1.150868, 0.402361], [2.079029, 3.467396, 1.018777], [0.695365, 5.819958, 1.577729], [2.077663, 8.101597, 2.342273], [0.695993, 2.051755, 3.039429], [2.077984, 4.4343, 3.545265], [0.695346, 6.665863, 4.156928], [2.076773, 2.585023, 5.317841], [2.044386, 7.13667, 15.690502], [0.69659, 1.201677, 15.02988], [2.092597, 3.456079, 14.273257], [0.686792, 5.794617, 13.664355], [2.07281, -0.194306, 13.059086], [0.69579, 2.081895, 12.369353], [2.081055, 4.405255, 11.686803], [0.694581, 6.721598, 11.078659], [2.076191, 0.715265, 10.412432], [0.695141, 3.031161, 9.772601], [2.07733, 5.33991, 9.099032], [0.695405, 7.628651, 8.447316], [2.076153, 1.66108, 7.838244], [0.695729, 3.995483, 7.147725], [2.077365, 6.237585, 6.453617], [0.696449, 0.309656, 5.853565], [3.459658, 4.836819, 16.125574], [4.839463, 0.869827, 17.335789], [3.459658, 3.090359, 17.982389], [4.840127, 5.500775, 18.401675], [3.459658, -0.570785, 19.150021], [4.837351, 1.702326, 19.936581], [3.459658, 4.072571, 20.477932], [4.841121, 6.370578, 21.084482], [3.459658, 1.152114, 0.405961], [4.840288, 3.467396, 1.018777], [3.459658, 5.815939, 1.575351], [4.841653, 8.101597, 2.342273], [3.459658, 2.052138, 3.038445], [4.841333, 4.4343, 3.545265], [3.459658, 6.665195, 4.155156], [4.842543, 2.585023, 5.317841], [4.87493, 7.13667, 15.690502], [3.459658, 1.212767, 15.024791], [4.826719, 3.456079, 14.273257], [3.459658, 5.809297, 13.634958], [4.846506, -0.194306, 13.059086], [3.459658, 2.083443, 12.349583], [4.838262, 4.405255, 11.686803], [3.459658, 6.724092, 11.057794], [4.843125, 0.715265, 10.412432], [3.459658, 3.027411, 9.75518], [4.841987, 5.33991, 9.099032], [3.459658, 7.630506, 8.440528], [4.843164, 1.66108, 7.838244], [3.459658, 3.99523, 7.139817], [4.841951, 6.237585, 6.453617], [3.459658, 0.310487, 5.850017], [6.209783, 4.792884, 16.139768], [7.604824, 0.898469, 17.33069], [6.215288, 3.085472, 18.029613], [7.604824, 5.480634, 18.396854], [6.226496, -0.575944, 19.12902], [7.604824, 1.694589, 19.946408], [6.220888, 4.073192, 20.494753], [7.604824, 6.373727, 21.074649], [6.221601, 1.150868, 0.402361], [7.604824, 3.469047, 1.024503], [6.223952, 5.819958, 1.577729], [7.604824, 8.102539, 2.340625], [6.223323, 2.051755, 3.039429], [7.604824, 4.433679, 3.549609], [6.223971, 6.665863, 4.156928], [7.604824, 2.58457, 5.321739], [7.604824, 7.091, 15.806593], [6.222726, 1.201677, 15.02988], [7.604824, 3.439442, 14.304046], [6.232525, 5.794617, 13.664355], [7.604824, -0.202162, 13.102593], [6.223527, 2.081895, 12.369353], [7.604824, 4.402471, 11.710128], [6.224735, 6.721598, 11.078659], [7.604824, 0.715124, 10.416035], [6.224176, 3.031161, 9.772601], [7.604824, 5.339916, 9.111372], [6.223911, 7.628651, 8.447316], [7.604824, 1.663102, 7.840468], [6.223587, 3.995483, 7.147725], [7.604824, 6.237458, 6.45782], [6.222868, 0.309656, 5.853565]]}, "relaxed_by_dft_angstrom": {"symbols": ["Pd", "Pd", "Pd", "Pd", "Pd", "Pd", "Pd", "Pd", "Pd", "Pd", "Pd", "Pd", "Pd", "Pd", "Pd", "Pd", "Pd", "Pd", "Pd", "Pd", "Pd", "Pd", "Pd", "Pd", "Pd", "Pd", "Pd", "Pd", "Pd", "Pd", "Pd", "Pd", "Pd", "Pd", "Pd", "Pd", "Pd", "Pd", "Pd", "Pd", "Pd", "Pd", "Pd", "Pd", "Pd", "Pd", "Pd", "Pd", "Pd", "Pd", "Pd", "Pd", "Pd", "Pd", "Pd", "Pd", "Pd", "Pd", "Pd", "Pd", "Pd", "Pd", "Pd", "Pd", "Pd", "Pd", "Pd", "Pd", "Pd", "Pd", "Pd", "Pd", "Pd", "Pd", "Pd", "Pd", "Pd", "Pd", "Pd", "Pd", "Zr", "Pd", "Pd", "Pd", "Pd", "Pd", "Pd", "Pd", "Pd", "Pd", "Pd", "Pd", "Pd", "Pd", "Pd", "Pd"], "cell": [[8.290332, 0.0, 0.0], [0.0, 8.290332, 0.0], [0.0, -0.829033, 21.45435]], "positions": [[0.717163, 4.800139, 16.147228], [2.076399, 0.835738, 17.336874], [0.698767, 3.063508, 18.01325], [2.083275, 5.477691, 18.41937], [0.695787, -0.590733, 19.148833], [2.080538, 1.701774, 19.93224], [0.696633, 4.063472, 20.489365], [2.0793, 6.361952, 21.09616], [0.698492, 1.153878, 0.400725], [2.078406, 3.471103, 1.022919], [0.695536, 5.818441, 1.579005], [2.078041, 8.112403, 2.336607], [0.696205, 2.063942, 3.043778], [2.07745, 4.445619, 3.556222], [0.695961, 6.687092, 4.150296], [2.077543, 2.583046, 5.319106], [2.046787, 7.143558, 15.65339], [0.701186, 1.217399, 15.037], [2.094306, 3.469973, 14.268949], [0.687884, 5.797619, 13.655371], [2.075897, -0.183223, 13.046285], [0.692989, 2.09126, 12.376226], [2.081098, 4.408018, 11.679447], [0.691618, 6.719884, 11.072496], [2.075864, 0.720062, 10.421915], [0.694263, 3.028125, 9.76983], [2.076138, 5.336792, 9.091153], [0.695798, 7.625162, 8.452791], [2.075909, 1.657493, 7.843085], [0.695079, 3.992309, 7.14819], [2.076846, 6.236353, 6.443869], [0.695739, 0.312172, 5.865058], [3.459658, 4.858632, 16.129793], [4.842917, 0.835738, 17.336874], [3.459658, 3.071669, 17.962934], [4.836042, 5.477691, 18.41937], [3.459658, -0.580304, 19.161291], [4.838778, 1.701774, 19.93224], [3.459658, 4.060336, 20.474646], [4.840016, 6.361952, 21.09616], [3.459658, 1.156133, 0.399424], [4.840911, 3.471103, 1.022919], [3.459658, 5.814198, 1.577495], [4.841276, 8.112403, 2.336607], [3.459658, 2.06636, 3.038766], [4.841866, 4.445619, 3.556222], [3.459658, 6.686261, 4.147623], [4.841773, 2.583046, 5.319106], [4.872529, 7.143558, 15.65339], [3.459658, 1.221636, 15.02777], [4.82501, 3.469973, 14.268949], [3.459658, 5.811557, 13.61837], [4.843419, -0.183223, 13.046285], [3.459658, 2.095584, 12.35341], [4.838219, 4.408018, 11.679447], [3.459658, 6.723736, 11.044875], [4.843453, 0.720062, 10.421915], [3.459658, 3.027805, 9.74664], [4.843178, 5.336792, 9.091153], [3.459658, 7.627065, 8.442732], [4.843408, 1.657493, 7.843085], [3.459658, 3.993274, 7.137532], [4.84247, 6.236353, 6.443869], [3.459658, 0.311993, 5.862125], [6.202153, 4.800139, 16.147228], [7.604824, 0.84897, 17.338727], [6.220549, 3.063508, 18.01325], [7.604824, 5.470435, 18.400983], [6.22353, -0.590733, 19.148833], [7.604824, 1.691179, 19.954067], [6.222683, 4.063472, 20.489365], [7.604824, 6.363773, 21.088346], [6.220825, 1.153878, 0.400725], [7.604824, 3.472465, 1.031555], [6.22378, 5.818441, 1.579005], [7.604824, 8.112635, 2.337158], [6.223111, 2.063942, 3.043778], [7.604824, 4.446627, 3.559538], [6.223356, 6.687092, 4.150296], [7.604824, 2.585229, 5.323856], [7.604824, 7.084794, 15.790276], [6.21813, 1.217399, 15.037], [7.604824, 3.444479, 14.314363], [6.231432, 5.797619, 13.655371], [7.604824, -0.194253, 13.108457], [6.226327, 2.09126, 12.376226], [7.604824, 4.403225, 11.714927], [6.227698, 6.719884, 11.072496], [7.604824, 0.718121, 10.42844], [6.225054, 3.028125, 9.76983], [7.604824, 5.334401, 9.107195], [6.223518, 7.625162, 8.452791], [7.604824, 1.658227, 7.847544], [6.224237, 3.992309, 7.14819], [7.604824, 6.237201, 6.450119], [6.223577, 0.312172, 5.865058]]}}, {"cell": "Σ9(221) tilt boundary with one Zr", "site": "in place of one Pd, 0.0 Å from site 9, with like sites only 2.75 Å apart, 12 neighbours at 2.75–2.84 Å and the next at 3.82", "energy_from_the_grain_eV": -0.045, "k_mesh": [4, 4, 2], "energy_eV": -667836.5646785646, "stress_GPa": [[0.7545, -0.0, 0.0], [-0.0, -0.4893, 0.1487], [0.0, 0.1487, -0.9139]], "total_site_moment_bohr_magnetons": 0.0, "start_made_by": "relaxation in the learned potential PET-OMat", "start_angstrom": {"symbols": ["Pd", "Pd", "Pd", "Pd", "Pd", "Pd", "Pd", "Pd", "Pd", "Pd", "Pd", "Pd", "Pd", "Pd", "Pd", "Pd", "Pd", "Pd", "Pd", "Pd", "Pd", "Pd", "Pd", "Pd", "Pd", "Pd", "Pd", "Pd", "Pd", "Pd", "Pd", "Pd", "Pd", "Pd", "Pd", "Pd", "Pd", "Pd", "Pd", "Pd", "Pd", "Pd", "Pd", "Pd", "Pd", "Pd", "Pd", "Pd", "Pd", "Pd", "Pd", "Pd", "Pd", "Pd", "Pd", "Pd", "Pd", "Pd", "Pd", "Pd", "Pd", "Pd", "Pd", "Pd", "Pd", "Pd", "Pd", "Pd", "Pd", "Pd", "Pd", "Zr", "Pd", "Pd", "Pd", "Pd", "Pd", "Pd", "Pd", "Pd", "Pd", "Pd", "Pd", "Pd", "Pd", "Pd", "Pd", "Pd", "Pd", "Pd", "Pd", "Pd", "Pd", "Pd", "Pd", "Pd"], "cell": [[8.290332, 0.0, 0.0], [0.0, 8.290332, 0.0], [0.0, -0.829033, 21.45435]], "positions": [[0.705081, 4.885093, 16.155294], [2.093716, 0.888208, 17.292384], [0.697661, 3.072559, 17.954656], [2.070423, 5.459944, 18.456398], [0.69828, -0.586387, 19.134569], [2.086168, 1.690223, 19.907], [0.694827, 4.062387, 20.482658], [2.064697, 6.372345, 21.099277], [0.695402, 1.17303, 0.384904], [2.08925, 3.500508, 1.021024], [0.693636, 5.811469, 1.598527], [2.069797, 8.116775, 2.332894], [0.699399, 2.081144, 3.01685], [2.09397, 4.438421, 3.600922], [0.697187, 6.675452, 4.163343], [2.075233, 2.534048, 5.317942], [2.076589, 7.163794, 15.650613], [0.694446, 1.21205, 15.007845], [2.07995, 3.457657, 14.335478], [0.696311, 5.789619, 13.641602], [2.075503, -0.193177, 13.029019], [0.695701, 2.107008, 12.383574], [2.078074, 4.407234, 11.709519], [0.695671, 6.709579, 11.05908], [2.077481, 0.718583, 10.428687], [0.696047, 3.032538, 9.783622], [2.077671, 5.322071, 9.095327], [0.696212, 7.614119, 8.458498], [2.076896, 1.653318, 7.863681], [0.695704, 3.968302, 7.138411], [2.079533, 6.209214, 6.454309], [0.696729, 0.284372, 5.891124], [3.459658, 4.887871, 16.162169], [4.825601, 0.888208, 17.292384], [3.459658, 3.091895, 17.972813], [4.848893, 5.459944, 18.456398], [3.459658, -0.592426, 19.117844], [4.833149, 1.690223, 19.907], [3.459658, 4.061695, 20.493652], [4.85462, 6.372345, 21.099277], [3.459658, 1.167462, 0.392106], [4.830067, 3.500508, 1.021024], [3.459658, 5.836614, 1.603083], [4.84952, 8.116775, 2.332894], [3.459658, 2.068355, 3.026504], [4.825347, 4.438421, 3.600922], [3.459658, 6.696552, 4.161198], [4.844084, 2.534048, 5.317942], [4.842727, 7.163794, 15.650613], [3.459658, 1.203594, 14.984335], [4.839366, 3.457657, 14.335478], [3.459658, 5.790718, 13.642903], [4.843814, -0.193177, 13.029019], [3.459658, 2.106808, 12.377555], [4.841243, 4.407234, 11.709519], [3.459658, 6.709221, 11.05847], [4.841836, 0.718583, 10.428687], [3.459658, 3.03267, 9.782417], [4.841645, 5.322071, 9.095327], [3.459658, 7.613828, 8.460147], [4.84242, 1.653318, 7.863681], [3.459658, 3.966789, 7.138067], [4.839783, 6.209214, 6.454309], [3.459658, 0.287782, 5.898482], [6.214235, 4.885093, 16.155294], [7.604824, 0.858321, 17.31114], [6.221656, 3.072559, 17.954656], [7.604824, 5.438888, 18.449753], [6.221037, -0.586387, 19.134569], [7.604824, 1.700162, 19.906614], [6.224489, 4.062387, 20.482658], [7.604824, 6.370351, 21.100433], [6.223914, 1.17303, 0.384904], [7.604824, 3.490426, 1.010139], [6.225681, 5.811469, 1.598527], [7.604824, 8.111691, 2.328002], [6.219917, 2.081144, 3.01685], [7.604824, 4.432902, 3.581354], [6.22213, 6.675452, 4.163343], [7.604824, 2.536271, 5.316322], [7.604824, 7.155347, 15.651948], [6.224871, 1.21205, 15.007845], [7.604824, 3.461412, 14.341247], [6.223006, 5.789619, 13.641602], [7.604824, -0.191297, 13.034561], [6.223615, 2.107008, 12.383574], [7.604824, 4.4061, 11.71076], [6.223646, 6.709579, 11.05908], [7.604824, 0.718869, 10.430199], [6.223269, 3.032538, 9.783622], [7.604824, 5.322008, 9.095912], [6.223104, 7.614119, 8.458498], [7.604824, 1.65252, 7.862373], [6.223613, 3.968302, 7.138411], [7.604824, 6.211101, 6.454479], [6.222587, 0.284372, 5.891124]]}, "relaxed_by_dft_angstrom": {"symbols": ["Pd", "Pd", "Pd", "Pd", "Pd", "Pd", "Pd", "Pd", "Pd", "Pd", "Pd", "Pd", "Pd", "Pd", "Pd", "Pd", "Pd", "Pd", "Pd", "Pd", "Pd", "Pd", "Pd", "Pd", "Pd", "Pd", "Pd", "Pd", "Pd", "Pd", "Pd", "Pd", "Pd", "Pd", "Pd", "Pd", "Pd", "Pd", "Pd", "Pd", "Pd", "Pd", "Pd", "Pd", "Pd", "Pd", "Pd", "Pd", "Pd", "Pd", "Pd", "Pd", "Pd", "Pd", "Pd", "Pd", "Pd", "Pd", "Pd", "Pd", "Pd", "Pd", "Pd", "Pd", "Pd", "Pd", "Pd", "Pd", "Pd", "Pd", "Pd", "Zr", "Pd", "Pd", "Pd", "Pd", "Pd", "Pd", "Pd", "Pd", "Pd", "Pd", "Pd", "Pd", "Pd", "Pd", "Pd", "Pd", "Pd", "Pd", "Pd", "Pd", "Pd", "Pd", "Pd", "Pd"], "cell": [[8.290332, 0.0, 0.0], [0.0, 8.290332, 0.0], [0.0, -0.829033, 21.45435]], "positions": [[0.701555, 4.894463, 16.157388], [2.093362, 0.857313, 17.301973], [0.700071, 3.062133, 17.942524], [2.075802, 5.444793, 18.454095], [0.6955, -0.60133, 19.134975], [2.084212, 1.692163, 19.906663], [0.694471, 4.054685, 20.48114], [2.066732, 6.366601, 21.105993], [0.694916, 1.174546, 0.378809], [2.087977, 3.503363, 1.024443], [0.691181, 5.813584, 1.59766], [2.074637, 8.127008, 2.328028], [0.700763, 2.093375, 3.016673], [2.095234, 4.447989, 3.603267], [0.699675, 6.691316, 4.156366], [2.07466, 2.538687, 5.321433], [2.076902, 7.162693, 15.633316], [0.695376, 1.214115, 15.016274], [2.079286, 3.462256, 14.341197], [0.695576, 5.791193, 13.634247], [2.076104, -0.190916, 13.023318], [0.696294, 2.111722, 12.390903], [2.077953, 4.406773, 11.711966], [0.695197, 6.705406, 11.048291], [2.077489, 0.722105, 10.438296], [0.696066, 3.031971, 9.781616], [2.077673, 5.319098, 9.089617], [0.695997, 7.612384, 8.46022], [2.0768, 1.650578, 7.869059], [0.695639, 3.967613, 7.139925], [2.079358, 6.210869, 6.446087], [0.694918, 0.289229, 5.896932], [3.459658, 4.890619, 16.164686], [4.825955, 0.857313, 17.301973], [3.459658, 3.075967, 17.963466], [4.843515, 5.444793, 18.454095], [3.459658, -0.600293, 19.135278], [4.835104, 1.692163, 19.906663], [3.459658, 4.055661, 20.493259], [4.852584, 6.366601, 21.105993], [3.459658, 1.17372, 0.385958], [4.83134, 3.503363, 1.024443], [3.459658, 5.837365, 1.603173], [4.844679, 8.127008, 2.328028], [3.459658, 2.077069, 3.032215], [4.824082, 4.447989, 3.603267], [3.459658, 6.713378, 4.156378], [4.844656, 2.538687, 5.321433], [4.842414, 7.162693, 15.633316], [3.459658, 1.206805, 14.993194], [4.84003, 3.462256, 14.341197], [3.459658, 5.791596, 13.636938], [4.843212, -0.190916, 13.023318], [3.459658, 2.111737, 12.386317], [4.841364, 4.406773, 11.711966], [3.459658, 6.704368, 11.048959], [4.841828, 0.722105, 10.438296], [3.459658, 3.032479, 9.781067], [4.841643, 5.319098, 9.089617], [3.459658, 7.613134, 8.464086], [4.842517, 1.650578, 7.869059], [3.459658, 3.967225, 7.139815], [4.839958, 6.210869, 6.446087], [3.459658, 0.293628, 5.906224], [6.217761, 4.894463, 16.157388], [7.604824, 0.838184, 17.317387], [6.219245, 3.062133, 17.942524], [7.604824, 5.420144, 18.457919], [6.223816, -0.60133, 19.134975], [7.604824, 1.703018, 19.901623], [6.224846, 4.054685, 20.48114], [7.604824, 6.366794, 21.114585], [6.2244, 1.174546, 0.378809], [7.604824, 3.485261, 1.010821], [6.228136, 5.813584, 1.59766], [7.604824, 8.126051, 2.33925], [6.218553, 2.093375, 3.016673], [7.604824, 4.444234, 3.583617], [6.219641, 6.691316, 4.156366], [7.604824, 2.540253, 5.315], [7.604824, 7.159195, 15.635185], [6.22394, 1.214115, 15.016274], [7.604824, 3.46281, 14.343747], [6.22374, 5.791193, 13.634247], [7.604824, -0.188382, 13.028671], [6.223022, 2.111722, 12.390903], [7.604824, 4.405312, 11.713067], [6.224119, 6.705406, 11.048291], [7.604824, 0.722882, 10.438615], [6.22325, 3.031971, 9.781616], [7.604824, 5.318788, 9.088887], [6.223319, 7.612384, 8.46022], [7.604824, 1.650873, 7.866379], [6.223678, 3.967613, 7.139925], [7.604824, 6.212071, 6.44389], [6.224398, 0.289229, 5.896932]]}}, {"cell": "clean Σ5(100) twist boundary", "k_mesh": [4, 4, 2], "energy_eV": -698565.9906423743, "stress_GPa": [[2.1605, 0.0, -0.0], [0.0, 2.1605, -0.0], [-0.0, -0.0, -0.3227]], "total_site_moment_bohr_magnetons": 0.0, "start_made_by": "relaxation in the learned potential PET-OMat", "start_angstrom": {"symbols": ["Pd", "Pd", "Pd", "Pd", "Pd", "Pd", "Pd", "Pd", "Pd", "Pd", "Pd", "Pd", "Pd", "Pd", "Pd", "Pd", "Pd", "Pd", "Pd", "Pd", "Pd", "Pd", "Pd", "Pd", "Pd", "Pd", "Pd", "Pd", "Pd", "Pd", "Pd", "Pd", "Pd", "Pd", "Pd", "Pd", "Pd", "Pd", "Pd", "Pd", "Pd", "Pd", "Pd", "Pd", "Pd", "Pd", "Pd", "Pd", "Pd", "Pd", "Pd", "Pd", "Pd", "Pd", "Pd", "Pd", "Pd", "Pd", "Pd", "Pd", "Pd", "Pd", "Pd", "Pd", "Pd", "Pd", "Pd", "Pd", "Pd", "Pd", "Pd", "Pd", "Pd", "Pd", "Pd", "Pd", "Pd", "Pd", "Pd", "Pd", "Pd", "Pd", "Pd", "Pd", "Pd", "Pd", "Pd", "Pd", "Pd", "Pd", "Pd", "Pd", "Pd", "Pd", "Pd", "Pd", "Pd", "Pd", "Pd", "Pd"], "cell": [[8.290332, -2.763444, 0.0], [2.763444, 8.290332, 0.0], [0.0, 0.0, 20.149965]], "positions": [[8.56476, 2.975949, 16.29639], [3.108449, 2.921573, 16.29639], [2.983496, 5.668816, 16.29639], [0.290629, 0.087552, 16.29639], [8.57286, 0.150028, 16.052648], [9.954582, 4.295194, 18.255777], [4.441888, 4.322598, 18.193083], [7.218542, 1.517556, 18.193083], [1.636847, 1.545944, 18.193083], [1.650056, 4.267791, 18.193083], [0.291042, 0.158407, 0.010565], [8.57286, 0.150028, 0.010565], [8.564347, 2.905094, 0.010565], [3.037594, 2.921986, 0.010565], [3.054351, 5.668403, 0.010565], [1.636847, 1.545944, 1.978013], [1.650056, 4.267791, 1.978013], [9.954582, 4.295194, 1.915319], [4.441888, 4.322598, 1.978013], [7.218542, 1.517556, 1.978013], [3.108449, 2.921573, 3.874706], [2.983496, 5.668816, 3.874706], [5.817517, 2.850996, 3.874706], [8.57286, 0.150028, 4.118448], [8.56476, 2.975949, 3.874706], [8.25255, 2.039318, 13.949689], [2.171818, 3.233783, 13.949689], [9.954582, 4.295194, 14.193431], [6.683571, -0.170282, 13.949689], [0.602839, 1.024183, 13.949689], [1.945682, 5.154667, 12.052995], [4.146263, 3.435722, 12.052995], [6.331666, 1.813182, 12.052995], [8.57286, 0.150028, 11.990302], [8.050611, 4.013763, 12.052995], [6.626639, -0.1281, 10.085548], [0.560657, 0.967251, 10.085548], [8.294732, 2.09625, 10.085548], [2.22875, 3.191601, 10.085548], [9.954582, 4.295194, 10.085548], [8.57286, 0.150028, 8.180794], [2.523723, 1.250319, 8.118101], [1.945682, 5.154667, 8.118101], [4.146263, 3.435722, 8.118101], [6.331666, 1.813182, 8.118101], [2.171818, 3.233783, 6.221407], [9.954582, 4.295194, 5.977665], [6.683571, -0.170282, 6.221407], [0.602839, 1.024183, 6.221407], [8.25255, 2.039318, 6.221407], [3.037872, 0.212505, 16.29639], [8.635337, 5.685017, 16.29639], [5.74694, 0.141928, 16.29639], [5.817517, 2.850996, 16.29639], [5.809416, 5.676916, 16.052648], [4.427694, 1.53175, 18.255777], [7.205332, -1.20429, 18.193083], [4.455098, 7.044445, 18.193083], [7.163735, 4.309388, 18.193083], [4.4135, -1.259097, 18.193083], [5.81793, 2.921851, 0.010565], [5.809416, 5.676916, 0.010565], [3.037459, 0.14165, 0.010565], [8.564482, 5.68543, 0.010565], [5.817795, 0.141515, 0.010565], [7.163735, 4.309388, 1.978013], [4.4135, -1.259097, 1.978013], [4.427694, 1.53175, 1.915319], [7.205332, -1.20429, 1.978013], [4.455098, 7.044445, 1.978013], [8.635337, 5.685017, 3.874706], [5.74694, 0.141928, 3.874706], [0.290629, 0.087552, 3.874706], [5.809416, 5.676916, 4.118448], [3.037872, 0.212505, 3.874706], [2.725662, -0.724126, 13.949689], [7.698706, 5.997227, 13.949689], [4.427694, 1.53175, 14.193431], [3.920127, 5.356606, 13.949689], [6.129727, 3.787627, 13.949689], [4.709126, -0.372221, 12.052995], [6.909707, -2.091166, 12.052995], [3.568222, 7.34007, 12.052995], [5.809416, 5.676916, 11.990302], [2.523723, 1.250319, 12.052995], [3.863195, 5.398788, 10.085548], [6.087545, 3.730695, 10.085548], [2.767844, -0.667194, 10.085548], [7.755638, 5.955045, 10.085548], [4.427694, 1.53175, 10.085548], [5.809416, 5.676916, 8.180794], [8.050611, 4.013763, 8.118101], [4.709126, -0.372221, 8.118101], [6.909707, -2.091166, 8.118101], [3.568222, 7.34007, 8.118101], [7.698706, 5.997227, 6.221407], [4.427694, 1.53175, 5.977665], [3.920127, 5.356606, 6.221407], [6.129727, 3.787627, 6.221407], [2.725662, -0.724126, 6.221407]]}, "relaxed_by_dft_angstrom": {"symbols": ["Pd", "Pd", "Pd", "Pd", "Pd", "Pd", "Pd", "Pd", "Pd", "Pd", "Pd", "Pd", "Pd", "Pd", "Pd", "Pd", "Pd", "Pd", "Pd", "Pd", "Pd", "Pd", "Pd", "Pd", "Pd", "Pd", "Pd", "Pd", "Pd", "Pd", "Pd", "Pd", "Pd", "Pd", "Pd", "Pd", "Pd", "Pd", "Pd", "Pd", "Pd", "Pd", "Pd", "Pd", "Pd", "Pd", "Pd", "Pd", "Pd", "Pd", "Pd", "Pd", "Pd", "Pd", "Pd", "Pd", "Pd", "Pd", "Pd", "Pd", "Pd", "Pd", "Pd", "Pd", "Pd", "Pd", "Pd", "Pd", "Pd", "Pd", "Pd", "Pd", "Pd", "Pd", "Pd", "Pd", "Pd", "Pd", "Pd", "Pd", "Pd", "Pd", "Pd", "Pd", "Pd", "Pd", "Pd", "Pd", "Pd", "Pd", "Pd", "Pd", "Pd", "Pd", "Pd", "Pd", "Pd", "Pd", "Pd", "Pd"], "cell": [[8.290332, -2.763444, 0.0], [2.763444, 8.290332, 0.0], [0.0, 0.0, 20.149965]], "positions": [[8.561936, 2.984952, 16.293233], [3.117452, 2.924397, 16.293233], [2.974493, 5.665992, 16.293233], [0.293453, 0.078549, 16.293233], [8.57286, 0.150028, 16.050389], [9.954582, 4.295194, 18.257148], [4.439693, 4.324836, 18.194437], [7.22078, 1.519752, 18.194437], [1.634609, 1.543749, 18.194437], [1.652252, 4.265553, 18.194437], [0.287101, 0.160391, 0.010565], [8.57286, 0.150028, 0.010565], [8.568288, 2.90311, 0.010565], [3.03561, 2.918045, 0.010565], [3.056334, 5.672344, 0.010565], [1.634609, 1.543749, 1.976659], [1.652252, 4.265553, 1.976659], [9.954582, 4.295194, 1.913948], [4.439693, 4.324836, 1.976659], [7.22078, 1.519752, 1.976659], [3.117452, 2.924397, 3.877863], [2.974493, 5.665992, 3.877863], [5.820341, 2.841993, 3.877863], [8.57286, 0.150028, 4.120707], [8.561936, 2.984952, 3.877863], [8.244889, 2.03381, 13.952845], [2.16631, 3.241444, 13.952845], [9.954582, 4.295194, 14.19569], [6.689079, -0.177943, 13.952845], [0.6105, 1.029691, 13.952845], [1.948781, 5.15514, 12.051642], [4.143164, 3.435249, 12.051642], [6.331193, 1.816281, 12.051642], [8.57286, 0.150028, 11.988931], [8.051084, 4.010664, 12.051642], [6.627417, -0.123757, 10.085548], [0.556313, 0.968029, 10.085548], [8.299075, 2.095472, 10.085548], [2.227972, 3.187257, 10.085548], [9.954582, 4.295194, 10.085548], [8.57286, 0.150028, 8.182165], [2.524196, 1.24722, 8.119454], [1.948781, 5.15514, 8.119454], [4.143164, 3.435249, 8.119454], [6.331193, 1.816281, 8.119454], [2.16631, 3.241444, 6.21825], [9.954582, 4.295194, 5.975406], [6.689079, -0.177943, 6.21825], [0.6105, 1.029691, 6.21825], [8.244889, 2.03381, 6.21825], [3.035048, 0.221508, 16.293233], [8.64434, 5.687841, 16.293233], [5.737937, 0.139104, 16.293233], [5.820341, 2.841993, 16.293233], [5.809416, 5.676916, 16.050389], [4.427694, 1.53175, 18.257148], [7.203137, -1.202052, 18.194437], [4.457336, 7.04664, 18.194437], [7.161497, 4.307193, 18.194437], [4.415696, -1.261335, 18.194437], [5.813989, 2.923835, 0.010565], [5.809416, 5.676916, 0.010565], [3.0414, 0.139666, 0.010565], [8.562498, 5.681489, 0.010565], [5.819778, 0.145456, 0.010565], [7.161497, 4.307193, 1.976659], [4.415696, -1.261335, 1.976659], [4.427694, 1.53175, 1.913948], [7.203137, -1.202052, 1.976659], [4.457336, 7.04664, 1.976659], [8.64434, 5.687841, 3.877863], [5.737937, 0.139104, 3.877863], [0.293453, 0.078549, 3.877863], [5.809416, 5.676916, 4.120707], [3.035048, 0.221508, 3.877863], [2.718001, -0.729634, 13.952845], [7.693198, 6.004888, 13.952845], [4.427694, 1.53175, 14.19569], [3.925635, 5.348945, 13.952845], [6.137388, 3.793135, 13.952845], [4.712225, -0.371748, 12.051642], [6.906608, -2.091639, 12.051642], [3.567749, 7.343169, 12.051642], [5.809416, 5.676916, 11.988931], [2.524196, 1.24722, 12.051642], [3.863973, 5.403131, 10.085548], [6.083201, 3.731473, 10.085548], [2.772187, -0.667972, 10.085548], [7.75486, 5.950701, 10.085548], [4.427694, 1.53175, 10.085548], [5.809416, 5.676916, 8.182165], [8.051084, 4.010664, 8.119454], [4.712225, -0.371748, 8.119454], [6.906608, -2.091639, 8.119454], [3.567749, 7.343169, 8.119454], [7.693198, 6.004888, 6.21825], [4.427694, 1.53175, 5.975406], [3.925635, 5.348945, 6.21825], [6.137388, 3.793135, 6.21825], [2.718001, -0.729634, 6.21825]]}}, {"cell": "Σ5(100) twist boundary with one Zr", "site": "in place of one Pd, 0.1 Å from site 3, with like sites only 2.72 Å apart, 12 neighbours at 2.71–2.85 Å and the next at 3.84", "energy_from_the_grain_eV": -0.091, "k_mesh": [4, 4, 2], "energy_eV": -695779.4044154942, "stress_GPa": [[1.5887, -0.0146, -0.0923], [-0.0146, 1.63, -0.0977], [-0.0923, -0.0977, -0.8232]], "total_site_moment_bohr_magnetons": 0.0, "start_made_by": "relaxation in the learned potential PET-OMat", "start_angstrom": {"symbols": ["Pd", "Pd", "Pd", "Pd", "Pd", "Pd", "Pd", "Pd", "Pd", "Pd", "Pd", "Pd", "Pd", "Pd", "Pd", "Pd", "Pd", "Pd", "Pd", "Pd", "Pd", "Pd", "Pd", "Pd", "Pd", "Pd", "Pd", "Pd", "Pd", "Pd", "Pd", "Pd", "Pd", "Pd", "Pd", "Pd", "Pd", "Pd", "Pd", "Pd", "Pd", "Pd", "Pd", "Pd", "Pd", "Pd", "Pd", "Pd", "Pd", "Pd", "Pd", "Pd", "Pd", "Pd", "Pd", "Pd", "Pd", "Pd", "Pd", "Pd", "Pd", "Pd", "Pd", "Pd", "Pd", "Pd", "Pd", "Pd", "Pd", "Pd", "Pd", "Pd", "Pd", "Pd", "Pd", "Pd", "Pd", "Pd", "Pd", "Pd", "Zr", "Pd", "Pd", "Pd", "Pd", "Pd", "Pd", "Pd", "Pd", "Pd", "Pd", "Pd", "Pd", "Pd", "Pd", "Pd", "Pd", "Pd", "Pd", "Pd"], "cell": [[8.290332, -2.763444, 0.0], [2.763444, 8.290332, 0.0], [0.0, 0.0, 20.149965]], "positions": [[8.575758, 3.009083, 16.297627], [3.127237, 2.957528, 16.299959], [2.993711, 5.697073, 16.309868], [0.319036, 0.103877, 16.309131], [8.597456, 0.174381, 16.083316], [9.971959, 4.319871, 18.267945], [4.455005, 4.346863, 18.207013], [7.237734, 1.549105, 18.208204], [1.656789, 1.571298, 18.208266], [1.66823, 4.296776, 18.211261], [0.304947, 0.183472, 0.019532], [8.58961, 0.174885, 0.021122], [8.583385, 2.929388, 0.020285], [3.050891, 2.942132, 0.021763], [3.072257, 5.696352, 0.019374], [1.649257, 1.564874, 1.983615], [1.665127, 4.286213, 1.981815], [9.966287, 4.318314, 1.918674], [4.454847, 4.345806, 1.978332], [7.235385, 1.542234, 1.980103], [3.134764, 2.946198, 3.878705], [2.986099, 5.6875, 3.868637], [5.833139, 2.860152, 3.87452], [8.57893, 0.160234, 4.119062], [8.571823, 3.00599, 3.878915], [8.240402, 2.032195, 13.963547], [2.14093, 3.22101, 13.957498], [9.968068, 4.289136, 14.203026], [6.691912, -0.193472, 13.974295], [0.595212, 1.021667, 13.956077], [1.933754, 5.137137, 12.052841], [4.118272, 3.396644, 12.051808], [6.30901, 1.790499, 12.055467], [8.540359, 0.147742, 11.988831], [8.049449, 4.009712, 12.052682], [6.601098, -0.137061, 10.090364], [0.541607, 0.955197, 10.081915], [8.284407, 2.082846, 10.080381], [2.21158, 3.174036, 10.081431], [9.944248, 4.27945, 10.084237], [8.572833, 0.141147, 8.171398], [2.513845, 1.234982, 8.115721], [1.936177, 5.143135, 8.106198], [4.127998, 3.433022, 8.107321], [6.31674, 1.799201, 8.115283], [2.160631, 3.230804, 6.206692], [9.941579, 4.291195, 5.963897], [6.674004, -0.197154, 6.216253], [0.59769, 1.026851, 6.21946], [8.227879, 2.014155, 6.201136], [3.059144, 0.247819, 16.308739], [8.67759, 5.722763, 16.311385], [5.757756, 0.172738, 16.315916], [5.828677, 2.863341, 16.30923], [5.826155, 5.681522, 16.068607], [4.441979, 1.558352, 18.272337], [7.225894, -1.174564, 18.212772], [4.476607, 7.070243, 18.206621], [7.181662, 4.332662, 18.203224], [4.433996, -1.2386, 18.202887], [5.830213, 2.948136, 0.019379], [5.827219, 5.699822, 0.017073], [3.057689, 0.162139, 0.018346], [8.579397, 5.706119, 0.017868], [5.835321, 0.169436, 0.018682], [7.176758, 4.3317, 1.981784], [4.43006, -1.239993, 1.981337], [4.440166, 1.552156, 1.917846], [7.217143, -1.181485, 1.980006], [4.473074, 7.068315, 1.978472], [8.657287, 5.71529, 3.884076], [5.751782, 0.163357, 3.87427], [0.3063, 0.092992, 3.877054], [5.816236, 5.691569, 4.119379], [3.047702, 0.238561, 3.881187], [2.67248, -0.764991, 13.990887], [7.678717, 5.950226, 13.968416], [4.413929, 1.514857, 14.190671], [3.903878, 5.292025, 13.964528], [6.118066, 3.757365, 13.949661], [4.679419, -0.389849, 12.11014], [6.896921, -2.095601, 12.054519], [3.575246, 7.31003, 12.055742], [5.798352, 5.648086, 11.995856], [2.501092, 1.219535, 12.058364], [3.849701, 5.383815, 10.082464], [6.069821, 3.7148, 10.080418], [2.760372, -0.68816, 10.089626], [7.740088, 5.943938, 10.093326], [4.407788, 1.508775, 10.0888], [5.794292, 5.666366, 8.176819], [8.041182, 3.986406, 8.107413], [4.695078, -0.386923, 8.123083], [6.88756, -2.102251, 8.120611], [3.541603, 7.330724, 8.106183], [7.677067, 5.990005, 6.218213], [4.424091, 1.526716, 5.9734], [3.915052, 5.344285, 6.204662], [6.123308, 3.784609, 6.219814], [2.704205, -0.73319, 6.212313]]}, "relaxed_by_dft_angstrom": {"symbols": ["Pd", "Pd", "Pd", "Pd", "Pd", "Pd", "Pd", "Pd", "Pd", "Pd", "Pd", "Pd", "Pd", "Pd", "Pd", "Pd", "Pd", "Pd", "Pd", "Pd", "Pd", "Pd", "Pd", "Pd", "Pd", "Pd", "Pd", "Pd", "Pd", "Pd", "Pd", "Pd", "Pd", "Pd", "Pd", "Pd", "Pd", "Pd", "Pd", "Pd", "Pd", "Pd", "Pd", "Pd", "Pd", "Pd", "Pd", "Pd", "Pd", "Pd", "Pd", "Pd", "Pd", "Pd", "Pd", "Pd", "Pd", "Pd", "Pd", "Pd", "Pd", "Pd", "Pd", "Pd", "Pd", "Pd", "Pd", "Pd", "Pd", "Pd", "Pd", "Pd", "Pd", "Pd", "Pd", "Pd", "Pd", "Pd", "Pd", "Pd", "Zr", "Pd", "Pd", "Pd", "Pd", "Pd", "Pd", "Pd", "Pd", "Pd", "Pd", "Pd", "Pd", "Pd", "Pd", "Pd", "Pd", "Pd", "Pd", "Pd"], "cell": [[8.290332, -2.763444, 0.0], [2.763444, 8.290332, 0.0], [0.0, 0.0, 20.149965]], "positions": [[8.576843, 3.012883, 16.297503], [3.12255, 2.950378, 16.304087], [2.995232, 5.695179, 16.312016], [0.321808, 0.107796, 16.310182], [8.6001, 0.175599, 16.083945], [9.970702, 4.321533, 18.264757], [4.455079, 4.345271, 18.207204], [7.238521, 1.551573, 18.20891], [1.658993, 1.569243, 18.208261], [1.667228, 4.296332, 18.211243], [0.304993, 0.182626, 0.01893], [8.590046, 0.176403, 0.021369], [8.583327, 2.931611, 0.019731], [3.051767, 2.94129, 0.022542], [3.070868, 5.695343, 0.019015], [1.64884, 1.564439, 1.983163], [1.665302, 4.285986, 1.981492], [9.966083, 4.318446, 1.91838], [4.4564, 4.345589, 1.978672], [7.235724, 1.543364, 1.980445], [3.134767, 2.945168, 3.877015], [2.98738, 5.68829, 3.868149], [5.834146, 2.85983, 3.875188], [8.579781, 0.157667, 4.116032], [8.573464, 3.003908, 3.878904], [8.242115, 2.038752, 13.963186], [2.143048, 3.22214, 13.958491], [9.972144, 4.293329, 14.202384], [6.676304, -0.187021, 13.971716], [0.581861, 1.024607, 13.952641], [1.932297, 5.139736, 12.05395], [4.115906, 3.405045, 12.049999], [6.304254, 1.785846, 12.057841], [8.541052, 0.149479, 11.994965], [8.046013, 4.005927, 12.050471], [6.604307, -0.138967, 10.088327], [0.543617, 0.95737, 10.084322], [8.284117, 2.081857, 10.083124], [2.208862, 3.171488, 10.083561], [9.945693, 4.281523, 10.084337], [8.575282, 0.140594, 8.167992], [2.515219, 1.236062, 8.113789], [1.936323, 5.142491, 8.106245], [4.130362, 3.432614, 8.108388], [6.318307, 1.795634, 8.115985], [2.163573, 3.228481, 6.205681], [9.943475, 4.290874, 5.966072], [6.676283, -0.199108, 6.217291], [0.600662, 1.024328, 6.216552], [8.231037, 2.013826, 6.201262], [3.065775, 0.234642, 16.313841], [8.679181, 5.729584, 16.305251], [5.767195, 0.177119, 16.321249], [5.830535, 2.8677, 16.309159], [5.822191, 5.679154, 16.068249], [4.443721, 1.559869, 18.272734], [7.229012, -1.173094, 18.214105], [4.474782, 7.068182, 18.20665], [7.182458, 4.336543, 18.201261], [4.435307, -1.237402, 18.202138], [5.83089, 2.948093, 0.020121], [5.827539, 5.699403, 0.016054], [3.057291, 0.1612, 0.018179], [8.57933, 5.707913, 0.016854], [5.834587, 0.169538, 0.019676], [7.177206, 4.332676, 1.982387], [4.429181, -1.240231, 1.983093], [4.439624, 1.550768, 1.919309], [7.216114, -1.18091, 1.978879], [4.473197, 7.067689, 1.978362], [8.656609, 5.714989, 3.885293], [5.753685, 0.163604, 3.875791], [0.303777, 0.09356, 3.874992], [5.817019, 5.689321, 4.12154], [3.046557, 0.237219, 3.882901], [2.673864, -0.757415, 13.988688], [7.675338, 5.938129, 13.962788], [4.407578, 1.523406, 14.193966], [3.900984, 5.302832, 13.964288], [6.108423, 3.755807, 13.943899], [4.67506, -0.394824, 12.103339], [6.896093, -2.096213, 12.055464], [3.572768, 7.312476, 12.054371], [5.793795, 5.646314, 11.994041], [2.502588, 1.220988, 12.063156], [3.847483, 5.381679, 10.081839], [6.069859, 3.71161, 10.080981], [2.755364, -0.68714, 10.086806], [7.740033, 5.944585, 10.093814], [4.406242, 1.507579, 10.087298], [5.794735, 5.664721, 8.177712], [8.040931, 3.984825, 8.109724], [4.694749, -0.388754, 8.12071], [6.891214, -2.102055, 8.121473], [3.543199, 7.330353, 8.104571], [7.681593, 5.984495, 6.222046], [4.427206, 1.527521, 5.974826], [3.915929, 5.342751, 6.20431], [6.123574, 3.782646, 6.221194], [2.711042, -0.736439, 6.21413]]}}, {"cell": "Σ5(100) twist boundary with one Zr", "site": "in place of one Pd, 0.1 Å from site 1, with like sites only 2.55 Å apart, 10 neighbours at 2.52–2.84 Å and the next at 3.41", "energy_from_the_grain_eV": 0.023, "k_mesh": [4, 4, 2], "energy_eV": -695779.2899987797, "stress_GPa": [[1.6958, 0.0069, -0.0352], [0.0069, 1.6246, -0.071], [-0.0352, -0.071, -0.8204]], "total_site_moment_bohr_magnetons": 0.0, "start_made_by": "relaxation in the learned potential PET-OMat", "start_angstrom": {"symbols": ["Pd", "Pd", "Pd", "Pd", "Pd", "Pd", "Pd", "Pd", "Pd", "Pd", "Pd", "Pd", "Pd", "Pd", "Pd", "Pd", "Pd", "Pd", "Pd", "Pd", "Pd", "Pd", "Pd", "Pd", "Pd", "Pd", "Pd", "Pd", "Pd", "Pd", "Pd", "Pd", "Pd", "Pd", "Pd", "Pd", "Pd", "Pd", "Pd", "Pd", "Pd", "Pd", "Pd", "Pd", "Pd", "Pd", "Pd", "Pd", "Pd", "Pd", "Pd", "Zr", "Pd", "Pd", "Pd", "Pd", "Pd", "Pd", "Pd", "Pd", "Pd", "Pd", "Pd", "Pd", "Pd", "Pd", "Pd", "Pd", "Pd", "Pd", "Pd", "Pd", "Pd", "Pd", "Pd", "Pd", "Pd", "Pd", "Pd", "Pd", "Pd", "Pd", "Pd", "Pd", "Pd", "Pd", "Pd", "Pd", "Pd", "Pd", "Pd", "Pd", "Pd", "Pd", "Pd", "Pd", "Pd", "Pd", "Pd", "Pd"], "cell": [[8.290332, -2.763444, 0.0], [2.763444, 8.290332, 0.0], [0.0, 0.0, 20.149965]], "positions": [[8.557491, 2.994165, 16.290607], [3.126929, 2.931559, 16.301474], [2.955101, 5.655368, 16.298706], [0.303979, 0.044481, 16.281755], [8.569104, 0.104711, 16.046839], [9.955217, 4.301056, 18.259248], [4.446814, 4.341231, 18.210504], [7.232076, 1.539041, 18.211192], [1.648778, 1.543346, 18.192881], [1.655625, 4.265253, 18.205783], [0.295888, 0.171072, 0.021904], [8.59039, 0.164337, 0.030041], [8.580414, 2.915905, 0.025425], [3.044815, 2.928271, 0.031319], [3.076253, 5.675582, 0.030941], [1.635924, 1.562053, 2.000874], [1.668501, 4.281117, 1.997609], [9.966144, 4.307189, 1.926024], [4.457617, 4.33092, 1.998708], [7.233602, 1.529469, 1.9897], [3.130251, 2.938079, 3.896638], [2.986026, 5.678986, 3.885867], [5.834548, 2.846913, 3.887193], [8.57491, 0.158533, 4.131861], [8.573598, 2.997108, 3.888974], [8.238032, 2.012731, 13.952246], [2.168298, 3.231409, 13.957428], [9.943077, 4.285333, 14.190275], [6.674869, -0.192801, 13.949108], [0.591435, 1.029594, 13.938008], [1.942239, 5.139556, 12.04997], [4.137052, 3.42995, 12.052074], [6.323902, 1.809601, 12.047899], [8.564471, 0.144457, 11.983044], [8.042226, 3.994324, 12.041361], [6.615526, -0.126975, 10.081719], [0.549805, 0.962048, 10.082612], [8.290028, 2.086232, 10.08005], [2.219621, 3.179128, 10.080333], [9.944173, 4.2878, 10.08502], [8.562701, 0.145309, 8.182977], [2.517256, 1.243065, 8.118705], [1.936391, 5.15275, 8.118571], [4.132466, 3.432811, 8.11815], [6.32141, 1.813871, 8.119807], [2.154592, 3.239366, 6.224334], [9.948571, 4.296601, 5.982176], [6.680834, -0.18223, 6.224172], [0.600219, 1.029688, 6.226869], [8.232114, 2.034107, 6.220822], [3.090778, 0.232614, 16.297383], [8.641815, 5.719338, 16.261821], [5.76889, 0.185417, 16.314223], [5.82794, 2.907586, 16.308328], [5.835931, 5.710465, 16.053225], [4.441118, 1.552545, 18.275245], [7.214368, -1.20661, 18.183743], [4.467026, 7.056369, 18.202542], [7.1815, 4.342589, 18.196387], [4.435158, -1.2404, 18.202377], [5.820458, 2.930463, 0.036021], [5.822995, 5.689787, 0.026746], [3.039833, 0.161204, 0.033013], [8.575946, 5.695199, 0.018461], [5.830602, 0.157764, 0.026423], [7.176226, 4.318361, 1.990329], [4.423908, -1.252333, 1.988519], [4.428801, 1.537286, 1.935905], [7.210255, -1.191955, 1.987514], [4.46748, 7.057808, 1.990038], [8.65302, 5.701136, 3.890009], [5.745099, 0.14809, 3.884558], [0.299484, 0.085888, 3.888222], [5.816035, 5.684406, 4.132152], [3.041667, 0.230993, 3.889025], [2.704379, -0.722155, 13.957222], [7.695338, 5.996129, 13.925002], [4.440946, 1.531551, 14.203085], [3.927333, 5.340676, 13.962267], [6.141146, 3.788022, 13.94592], [4.695973, -0.364981, 12.044823], [6.899949, -2.096569, 12.035485], [3.558351, 7.335809, 12.052875], [5.780339, 5.671117, 11.978658], [2.516756, 1.24655, 12.051396], [3.8457, 5.397928, 10.076969], [6.071584, 3.728566, 10.082439], [2.76244, -0.67, 10.083795], [7.742189, 5.946709, 10.086241], [4.418232, 1.532748, 10.079669], [5.79935, 5.676019, 8.18546], [8.041276, 4.00779, 8.122983], [4.702826, -0.374501, 8.120506], [6.895546, -2.095525, 8.124321], [3.557343, 7.340642, 8.121096], [7.684854, 6.002138, 6.224941], [4.423489, 1.531403, 5.979965], [3.917033, 5.347146, 6.225003], [6.127324, 3.795448, 6.226103], [2.707107, -0.730473, 6.220947]]}, "relaxed_by_dft_angstrom": {"symbols": ["Pd", "Pd", "Pd", "Pd", "Pd", "Pd", "Pd", "Pd", "Pd", "Pd", "Pd", "Pd", "Pd", "Pd", "Pd", "Pd", "Pd", "Pd", "Pd", "Pd", "Pd", "Pd", "Pd", "Pd", "Pd", "Pd", "Pd", "Pd", "Pd", "Pd", "Pd", "Pd", "Pd", "Pd", "Pd", "Pd", "Pd", "Pd", "Pd", "Pd", "Pd", "Pd", "Pd", "Pd", "Pd", "Pd", "Pd", "Pd", "Pd", "Pd", "Pd", "Zr", "Pd", "Pd", "Pd", "Pd", "Pd", "Pd", "Pd", "Pd", "Pd", "Pd", "Pd", "Pd", "Pd", "Pd", "Pd", "Pd", "Pd", "Pd", "Pd", "Pd", "Pd", "Pd", "Pd", "Pd", "Pd", "Pd", "Pd", "Pd", "Pd", "Pd", "Pd", "Pd", "Pd", "Pd", "Pd", "Pd", "Pd", "Pd", "Pd", "Pd", "Pd", "Pd", "Pd", "Pd", "Pd", "Pd", "Pd", "Pd"], "cell": [[8.290332, -2.763444, 0.0], [2.763444, 8.290332, 0.0], [0.0, 0.0, 20.149965]], "positions": [[8.56391, 2.988562, 16.29259], [3.124017, 2.931712, 16.304607], [2.961092, 5.653031, 16.301739], [0.298136, 0.044807, 16.283139], [8.574416, 0.10308, 16.047531], [9.956756, 4.301295, 18.257986], [4.448064, 4.340651, 18.214656], [7.233686, 1.545178, 18.214518], [1.648488, 1.543089, 18.197302], [1.658701, 4.265144, 18.209924], [0.293918, 0.172838, 0.020584], [8.589439, 0.165774, 0.031744], [8.581917, 2.918587, 0.021649], [3.045438, 2.927114, 0.035375], [3.078665, 5.672992, 0.03523], [1.633525, 1.560956, 2.002657], [1.66888, 4.281486, 1.998239], [9.965797, 4.309116, 1.921313], [4.462385, 4.330476, 2.002032], [7.23225, 1.529302, 1.98854], [3.130464, 2.93582, 3.896542], [2.988308, 5.679631, 3.886679], [5.837042, 2.84357, 3.887582], [8.574805, 0.158842, 4.130293], [8.577407, 2.993873, 3.886713], [8.225111, 2.020544, 13.958145], [2.160841, 3.236156, 13.962102], [9.94156, 4.280645, 14.18578], [6.672715, -0.196182, 13.951713], [0.597462, 1.019975, 13.942007], [1.935408, 5.140877, 12.048147], [4.131607, 3.431683, 12.052689], [6.319594, 1.808801, 12.04902], [8.566358, 0.145971, 11.989052], [8.039085, 3.992191, 12.039327], [6.618034, -0.129635, 10.085564], [0.553504, 0.961966, 10.083384], [8.286788, 2.084974, 10.07948], [2.217856, 3.179404, 10.080548], [9.944005, 4.28798, 10.084753], [8.563864, 0.143875, 8.182044], [2.51841, 1.242533, 8.118716], [1.934475, 5.15255, 8.117678], [4.132949, 3.431717, 8.11795], [6.32319, 1.8131, 8.120512], [2.155669, 3.23749, 6.224262], [9.950737, 4.297126, 5.982792], [6.68227, -0.183839, 6.22391], [0.601404, 1.0278, 6.226126], [8.232344, 2.034028, 6.220226], [3.08307, 0.23666, 16.2942], [8.632662, 5.719856, 16.258032], [5.775732, 0.206559, 16.317115], [5.829258, 2.919736, 16.310108], [5.825343, 5.71715, 16.051312], [4.438312, 1.557674, 18.275431], [7.212507, -1.204107, 18.175611], [4.464245, 7.057304, 18.205486], [7.182359, 4.348559, 18.190177], [4.430143, -1.23395, 18.190445], [5.822801, 2.930917, 0.03912], [5.825119, 5.690885, 0.024363], [3.037969, 0.159159, 0.035565], [8.573586, 5.699535, 0.010721], [5.827925, 0.158082, 0.019066], [7.180029, 4.318785, 1.987602], [4.422594, -1.253541, 1.988343], [4.427672, 1.533605, 1.937071], [7.206144, -1.191546, 1.983301], [4.466035, 7.056875, 1.992186], [8.652104, 5.696705, 3.890087], [5.743287, 0.145357, 3.885183], [0.295562, 0.087874, 3.886716], [5.817874, 5.68128, 4.132679], [3.038552, 0.228892, 3.891134], [2.724772, -0.731863, 13.953381], [7.712588, 5.973752, 13.924314], [4.439729, 1.535126, 14.204094], [3.916049, 5.349815, 13.957313], [6.125772, 3.792306, 13.94301], [4.69913, -0.368312, 12.046147], [6.906478, -2.098601, 12.036354], [3.563966, 7.334189, 12.050979], [5.781585, 5.669964, 11.975042], [2.517998, 1.245267, 12.055133], [3.844841, 5.396546, 10.075369], [6.070827, 3.730189, 10.082167], [2.763354, -0.670311, 10.082219], [7.744671, 5.947937, 10.088721], [4.419301, 1.533074, 10.080419], [5.801041, 5.676825, 8.185209], [8.04108, 4.008706, 8.122817], [4.704859, -0.374443, 8.121833], [6.897729, -2.095764, 8.124579], [3.55771, 7.339498, 8.121076], [7.686794, 6.001064, 6.225145], [4.426679, 1.529194, 5.981288], [3.917105, 5.346696, 6.22662], [6.126736, 3.7941, 6.226881], [2.710016, -0.732253, 6.222921]]}}, {"cell": "Σ5(100) twist boundary with one Zr", "site": "in place of one Pd, 0.1 Å from site 4, 12 neighbours at 2.75–2.79 Å and the next at 3.87", "energy_from_the_grain_eV": 0.126, "k_mesh": [4, 4, 2], "energy_eV": -695779.1845863699, "stress_GPa": [[1.5747, 0.0, -0.0], [0.0, 1.5747, 0.0], [-0.0, 0.0, -0.9307]], "total_site_moment_bohr_magnetons": 0.0, "start_made_by": "relaxation in the learned potential PET-OMat", "start_angstrom": {"symbols": ["Pd", "Pd", "Pd", "Pd", "Pd", "Pd", "Pd", "Pd", "Pd", "Pd", "Pd", "Pd", "Pd", "Pd", "Pd", "Pd", "Pd", "Pd", "Pd", "Pd", "Pd", "Pd", "Pd", "Pd", "Pd", "Pd", "Pd", "Pd", "Pd", "Pd", "Pd", "Pd", "Pd", "Pd", "Pd", "Pd", "Pd", "Pd", "Pd", "Pd", "Pd", "Pd", "Pd", "Pd", "Pd", "Pd", "Pd", "Pd", "Pd", "Pd", "Pd", "Pd", "Pd", "Pd", "Pd", "Zr", "Pd", "Pd", "Pd", "Pd", "Pd", "Pd", "Pd", "Pd", "Pd", "Pd", "Pd", "Pd", "Pd", "Pd", "Pd", "Pd", "Pd", "Pd", "Pd", "Pd", "Pd", "Pd", "Pd", "Pd", "Pd", "Pd", "Pd", "Pd", "Pd", "Pd", "Pd", "Pd", "Pd", "Pd", "Pd", "Pd", "Pd", "Pd", "Pd", "Pd", "Pd", "Pd", "Pd", "Pd"], "cell": [[8.290332, -2.763444, 0.0], [2.763444, 8.290332, 0.0], [0.0, 0.0, 20.149965]], "positions": [[8.614725, 2.959544, 16.307592], [3.131906, 2.998314, 16.279348], [3.004087, 5.721532, 16.307592], [0.242098, 0.110894, 16.307592], [8.573577, 0.153497, 16.048343], [9.955299, 4.298663, 18.284365], [4.468307, 4.326742, 18.194417], [7.219934, 1.495323, 18.194417], [1.636889, 1.575115, 18.194417], [1.689064, 4.277107, 18.20867], [0.284922, 0.169014, 0.030248], [8.573577, 0.153497, 0.023017], [8.571901, 2.901424, 0.030248], [3.052686, 2.923755, 0.010981], [3.062206, 5.678708, 0.030248], [1.641805, 1.545277, 1.990109], [1.638991, 4.271933, 2.002273], [9.955299, 4.298663, 1.936574], [4.43847, 4.321825, 1.990109], [7.215018, 1.525161, 1.990109], [3.115289, 2.923257, 3.890379], [2.960517, 5.65632, 3.90028], [5.81645, 2.848341, 3.890379], [8.573577, 0.153497, 4.136237], [8.549512, 3.003113, 3.90028], [8.241309, 2.051706, 13.953024], [2.154888, 3.22499, 13.922032], [9.955299, 4.298663, 14.188522], [6.701935, -0.154552, 13.922032], [0.615514, 1.018732, 13.953024], [1.942562, 5.158638, 12.048478], [4.136384, 3.437132, 12.045689], [6.330324, 1.827247, 12.045689], [8.573577, 0.153497, 11.975447], [8.051831, 4.021069, 12.048478], [6.62916, -0.119235, 10.084671], [0.557947, 0.968229, 10.083677], [8.298875, 2.102209, 10.083677], [2.227663, 3.189672, 10.084671], [9.955299, 4.298663, 10.086944], [8.573577, 0.153497, 8.187423], [2.52576, 1.250511, 8.123746], [1.949706, 5.158927, 8.124045], [4.143703, 3.43787, 8.123746], [6.331063, 1.819927, 8.123746], [2.167956, 3.246712, 6.22693], [9.955299, 4.298663, 5.991202], [6.688867, -0.176274, 6.22693], [0.611026, 1.036319, 6.228946], [8.245797, 2.034119, 6.228946], [2.965316, 0.238714, 16.279348], [8.61618, 5.639238, 16.307592], [5.724917, 0.072124, 16.279348], [5.891507, 2.831724, 16.279348], [5.810133, 5.680385, 16.048343], [4.428411, 1.535219, 18.20544], [7.167759, -1.206669, 18.20867], [4.449968, 7.086204, 18.20867], [7.170299, 4.274566, 18.20867], [4.388516, -1.256304, 18.194417], [5.816948, 2.910944, 0.010981], [5.810133, 5.680385, 0.023017], [3.039875, 0.159494, 0.010981], [8.55806, 5.682062, 0.030248], [5.804136, 0.146683, 0.010981], [7.165126, 4.32464, 2.002273], [4.418353, -1.251387, 1.990109], [4.428411, 1.535219, 1.922485], [7.217832, -1.201495, 2.002273], [4.455141, 7.03613, 2.002273], [8.659749, 5.70445, 3.90028], [5.741533, 0.147181, 3.890379], [0.307311, 0.067325, 3.90028], [5.810133, 5.680385, 4.136237], [3.040373, 0.222097, 3.890379], [2.738641, -0.738305, 13.922032], [7.708343, 6.012654, 13.953024], [4.428411, 1.535219, 14.231169], [3.911924, 5.348116, 13.953024], [6.118182, 3.808743, 13.922032], [4.720439, -0.366694, 12.045689], [6.914261, -2.0882, 12.048478], [3.568436, 7.339701, 12.048478], [5.810133, 5.680385, 11.975447], [2.526499, 1.243191, 12.045689], [3.861422, 5.405683, 10.083677], [6.082865, 3.735967, 10.084671], [2.773957, -0.665529, 10.084671], [7.758845, 5.955086, 10.083677], [4.428411, 1.535219, 10.08438], [5.810133, 5.680385, 8.187423], [8.052119, 4.013924, 8.124045], [4.71312, -0.367432, 8.123746], [6.907117, -2.088489, 8.124045], [3.568148, 7.346846, 8.124045], [7.690755, 6.008165, 6.228946], [4.428411, 1.535219, 5.985014], [3.929512, 5.352605, 6.228946], [6.139905, 3.795674, 6.22693], [2.716918, -0.725236, 6.22693]]}, "relaxed_by_dft_angstrom": {"symbols": ["Pd", "Pd", "Pd", "Pd", "Pd", "Pd", "Pd", "Pd", "Pd", "Pd", "Pd", "Pd", "Pd", "Pd", "Pd", "Pd", "Pd", "Pd", "Pd", "Pd", "Pd", "Pd", "Pd", "Pd", "Pd", "Pd", "Pd", "Pd", "Pd", "Pd", "Pd", "Pd", "Pd", "Pd", "Pd", "Pd", "Pd", "Pd", "Pd", "Pd", "Pd", "Pd", "Pd", "Pd", "Pd", "Pd", "Pd", "Pd", "Pd", "Pd", "Pd", "Pd", "Pd", "Pd", "Pd", "Zr", "Pd", "Pd", "Pd", "Pd", "Pd", "Pd", "Pd", "Pd", "Pd", "Pd", "Pd", "Pd", "Pd", "Pd", "Pd", "Pd", "Pd", "Pd", "Pd", "Pd", "Pd", "Pd", "Pd", "Pd", "Pd", "Pd", "Pd", "Pd", "Pd", "Pd", "Pd", "Pd", "Pd", "Pd", "Pd", "Pd", "Pd", "Pd", "Pd", "Pd", "Pd", "Pd", "Pd", "Pd"], "cell": [[8.290332, -2.763444, 0.0], [2.763444, 8.290332, 0.0], [0.0, 0.0, 20.149965]], "positions": [[8.616471, 2.952233, 16.313866], [3.126641, 2.999359, 16.276548], [3.011397, 5.723278, 16.313866], [0.240352, 0.118205, 16.313866], [8.573577, 0.153497, 16.046221], [9.955299, 4.298663, 18.284905], [4.470245, 4.325913, 18.193874], [7.219105, 1.493386, 18.193874], [1.637718, 1.577052, 18.193874], [1.687731, 4.281496, 18.210093], [0.284271, 0.170378, 0.03138], [8.573577, 0.153497, 0.023203], [8.572552, 2.90006, 0.03138], [3.052696, 2.925559, 0.010033], [3.06357, 5.679359, 0.03138], [1.641552, 1.545312, 1.988278], [1.638665, 4.273855, 2.004166], [9.955299, 4.298663, 1.941792], [4.438505, 4.322078, 1.988278], [7.215271, 1.525126, 1.988278], [3.110898, 2.918699, 3.886561], [2.960052, 5.654219, 3.903304], [5.811891, 2.852732, 3.886561], [8.573577, 0.153497, 4.134967], [8.547411, 3.003578, 3.903304], [8.245128, 2.054054, 13.954113], [2.159442, 3.21946, 13.91822], [9.955299, 4.298663, 14.18955], [6.69738, -0.149022, 13.91822], [0.611695, 1.016384, 13.954113], [1.94214, 5.159511, 12.049607], [4.136339, 3.438875, 12.043442], [6.332068, 1.827292, 12.043442], [8.573577, 0.153497, 11.977165], [8.052703, 4.02149, 12.049607], [6.630568, -0.120074, 10.085454], [0.557792, 0.967516, 10.083755], [8.29903, 2.102922, 10.083755], [2.226255, 3.190512, 10.085454], [9.955299, 4.298663, 10.08594], [8.573577, 0.153497, 8.186118], [2.524959, 1.250666, 8.124984], [1.949385, 5.15841, 8.123343], [4.143858, 3.438671, 8.124984], [6.331863, 1.819772, 8.124984], [2.170708, 3.245294, 6.226022], [9.955299, 4.298663, 5.99306], [6.686114, -0.174856, 6.226022], [0.609709, 1.037186, 6.230384], [8.247114, 2.033252, 6.230384], [2.964271, 0.233448, 16.276548], [8.60887, 5.637492, 16.313866], [5.730182, 0.071079, 16.276548], [5.892551, 2.83699, 16.276548], [5.810133, 5.680385, 16.046221], [4.428411, 1.535219, 18.205085], [7.169092, -1.211058, 18.210093], [4.445578, 7.08487, 18.210093], [7.174689, 4.2759, 18.210093], [4.386578, -1.255475, 18.193874], [5.818751, 2.910934, 0.010033], [5.810133, 5.680385, 0.023203], [3.038071, 0.159504, 0.010033], [8.556697, 5.681411, 0.03138], [5.804127, 0.144879, 0.010033], [7.167047, 4.324965, 2.004166], [4.418318, -1.25164, 1.988278], [4.428411, 1.535219, 1.923218], [7.218157, -1.203417, 2.004166], [4.45322, 7.035805, 2.004166], [8.660215, 5.706551, 3.903304], [5.745924, 0.151739, 3.886561], [0.309411, 0.06686, 3.903304], [5.810133, 5.680385, 4.134967], [3.044932, 0.217706, 3.886561], [2.744171, -0.73375, 13.91822], [7.71069, 6.008834, 13.954113], [4.428411, 1.535219, 14.218773], [3.909576, 5.351936, 13.954113], [6.112652, 3.804188, 13.91822], [4.720484, -0.368437, 12.043442], [6.914683, -2.089073, 12.049607], [3.567563, 7.33928, 12.049607], [5.810133, 5.680385, 11.977165], [2.524755, 1.243146, 12.043442], [3.860708, 5.405838, 10.083755], [6.083704, 3.737376, 10.085454], [2.773118, -0.666938, 10.085454], [7.759558, 5.954932, 10.083755], [4.428411, 1.535219, 10.082246], [5.810133, 5.680385, 8.186118], [8.051603, 4.014245, 8.123343], [4.712964, -0.368233, 8.124984], [6.907437, -2.087972, 8.123343], [3.568664, 7.346525, 8.123343], [7.689888, 6.006848, 6.230384], [4.428411, 1.535219, 5.989549], [3.930378, 5.353922, 6.230384], [6.138487, 3.792922, 6.226022], [2.718336, -0.722484, 6.226022]]}}], "run_times": ["r²SCAN equation of state in the DFT code (1 atoms): 6 s on 16 vCPUs (AMD EPYC).", "vibrations with the learned potential PET-OMat (108 atoms): 68 s on 16 vCPUs (Intel Xeon).", "search for sites, and vibrations, with the learned potential PET-OMat, 4 runs (88 to 108 atoms): 115 to 384 s each on 16 vCPUs (AMD EPYC, Intel Xeon).", "r²SCAN relaxation, 14 runs (88 to 108 atoms): 31 to 806 s each on 16 vCPUs (AMD EPYC, Intel Xeon).", "search for the boundary's structure with the learned potential PET-OMat, 3 runs (88 to 100 atoms): 54 to 67 s each on 16 vCPUs (AMD EPYC, Intel Xeon)."]}